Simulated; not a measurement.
{"material": "Sr in hcp Co at 800 K", "family": "solutes at the grain boundaries of liners, plugs and other chip metals", "design": {"metal": "hcp Co", "solute": "Sr", "kelvin": 800}, "subject": "A solute's segregation to high-angle grain boundaries of a metal", "method": "The DFT code: r²SCAN with PAW at 420 eV and Gaussian smearing of 0.2 eV, extrapolated to none, with spin where the host is Co, and a starting spin on solutes that may keep one. One solute lies in a crystal of 96 to 128 atoms, or at one of three high-angle boundaries in a periodic bicrystal of 80 to 112. The learned potential PET-OMat (or PET-MAD, for Ti, and for O and F in Co, Mo and W) picks up to four sites at each, and DFT relaxes them. The boundaries' widths, the harmonic vibrations and the thermal expansion come from such a potential. White and Coghlan's isotherm combines the sites. Each energy is corrected, from DFT's stress, for the strain that the cell would release if the grain could swell or the boundary widen. The boundary's stiffness is the potential's.", "check_against_measurements": {"summary": "No usable free energy of one solute was found measured in any of these metals, so the checks are on others. On fourteen pairs in Cu, Ni, Al, Pt and Nb, the change between two solutes was 0.28 eV off, against 0.46 for predicting no change, and on ten in Fe it was 0.55 against 0.35, mostly since P and S were 1.1 and 0.7 eV too strong, with nearly every large change in the right direction. The measured values were about 0.6 of ours, so the error grows with the strength. Four pairs in hcp metals were checked, which is too few for a verdict. Ca and Y in Mg (−0.37 and −0.25 eV) were near the −0.32 and −0.27 that we derived from single boundaries' profiles (Mouhib 2024, whose own value from the peak is about −0.16, and Robson 2016). Co and Cr in Zr were too strong by 1.2 and 0.5 eV, against tracer diffusion's −0.07 and 0 (Corvalán Moya 2007), and the cause is unchecked. In an as-grown Ru film, which needn't be at equilibrium, one impurity that segregates in our calculation wasn't enriched at the boundaries (Wang and co-workers). Nothing checks the deepest site or the added volume, and the clean boundaries' energies, which the reports print, failed a check against hot metals, by threefold in W and Mo.", "properties": {"free energy of segregation to the boundaries": {"bar": "unchecked", "least_change_taken_as_resolved": "0.7 eV"}}, "failed": {"a clean boundary's energy": "an error in a change of 0.60 in the logarithm, against a bar of 0.30 and 0.50 for predicting no change"}}, "limits": "Three ordered boundaries stand for a polycrystal's. The sites fill independently, so solutes neither attract nor repel one another, beyond their own images 5 to 10 Å away. Whether the solute would dissolve or precipitate isn't tested. A site is set aside if the boundary rebuilds around it and stays so without the solute. In the small cell one grain can slide about 1 Å towards a solute. Such sites are kept, and their number is rough. A solute with no preference comes out near −0.05 eV, since the sites that are counted can make several monolayers. The boundaries in Ti, hcp Co and Au include twins or other boundaries of low energy, since some that are more general rebuild in the potential. r²SCAN in the DFT code gives hcp Co a fault of −75 mJ/m², against a measured 27 (Korner 1983), and magnetises Pd, which is held nonmagnetic here. The causes are unchecked. A solute with spin starts from one state in each cell, and no lower one is sought. In test cells of non-magnetic metals, of which only Cu's had a grain boundary, other starts lowered none by more than 0.13 eV, except Co in Au (0.7 eV). At the twist boundaries of Ti and hcp Co, the k-mesh lacks some of the cell's symmetry along its long axis, which the DFT code may warn of. The effect wasn't measured.", "values": [{"property": "volume that one dissolved atom adds", "value": 17.332, "unit": "Å³"}, {"property": "free energy of segregation to the boundaries", "value": -1.826, "unit": "eV"}, {"property": "segregation energy at the deepest site that was calculated", "value": -1.623, "unit": "eV"}], "free_energy_of_segregation_eV_by_kelvin": {"400": -1.722, "500": -1.746, "600": -1.771, "700": -1.798, "800": -1.826, "900": -1.855}, "report": "Co is hcp here, with a = 2.471 Å, c = 4.017 Å and a bulk modulus of 233 GPa, and is ferromagnetic, with 1.88 µB an atom.\nIn the grain, Sr (in place of one Co, 12 neighbours at 2.63–2.66 Å and the next at 3.44) changes the volume by +17.33 Å³, or +163% of one Co atom's. The learned potential PET-OMat relaxed that cell, and r²SCAN relaxed it further.\nThe energy to move one Sr from the grain to each site, without vibrations, so that a negative one attracts it. The learned potential PET-OMat picked and first relaxed these sites, and r²SCAN in the DFT code relaxed them further wherever its forces asked for that. A site's number names a place in that clean boundary, and is the same for every solute in this metal. Its count can take in other sites that are nearly alike.\n  (11-22) twin, clean 0.46 J/m² at 0 K:\n    -1.62 eV, counted as 19.8 sites/nm² (in place of one Co, with the grains slid, 16 neighbours at 2.53–3.32 Å and the next at 3.72)\n    -1.37 eV, counted as 19.8 sites/nm² (in place of one Co, 0.5 Å from site 1, with like sites only 2.31 Å apart, 12 neighbours at 2.56–2.91 Å and the next at 3.15)\n    -1.12 eV, counted as 9.9 sites/nm² (in place of one Co, 0.2 Å from site 3, with like sites only 2.48 Å apart, 12 neighbours at 2.64–2.83 Å and the next at 3.25)\n    Sites set aside, since the metal stayed rebuilt in the potential once the solute was gone: 2.\n  (10-13) twin, clean 0.31 J/m² at 0 K:\n    -1.19 eV, counted as 5.3 sites/nm² (in place of one Co, 0.1 Å from site 4, with like sites only 2.47 Å apart, 12 neighbours at 2.60–2.81 Å and the next at 3.37)\n    -0.75 eV, counted as 5.3 sites/nm² (in place of one Co, 0.4 Å from site 1, with like sites only 2.33 Å apart, 11 neighbours at 2.48–2.84 Å and the next at 3.20)\n    -0.70 eV, counted as 5.3 sites/nm² (in place of one Co, 0.4 Å from site 1, with like sites only 2.33 Å apart, 11 neighbours at 2.47–2.85 Å and the next at 3.23)\n  Σ7(0001) twist, clean 0.39 J/m² at 0 K:\n    -1.08 eV, counted as 16.2 sites/nm² (in place of one Co, 0.4 Å from site 1, with like sites only 2.26 Å apart, 10 neighbours at 2.44–2.77 Å and the next at 3.15)\n    Sites set aside, since the metal stayed rebuilt in the potential once the solute was gone: 1.\nTo the three boundaries together, at 800 K and a quarter of a monolayer, the free energy of segregation is -1.83 eV. It would be -1.50 without the vibrations and thermal expansion, which are the learned potential's, on the structures that it relaxed.", "cells": [{"cell": "clean grain", "dft_version": "0.2.0", "k_mesh": [7, 7, 5], "energy_eV": -492626.2541884353, "stress_GPa": [[-0.0817, 0.0, -0.0], [0.0, -0.0817, -0.0], [-0.0, -0.0, -0.3744]], "total_site_moment_bohr_magnetons": 180.86, "start_made_by": "the ideal lattice", "start_angstrom": {"symbols": ["Co", "Co", "Co", "Co", "Co", "Co", "Co", "Co", "Co", "Co", "Co", "Co", "Co", "Co", "Co", "Co", "Co", "Co", "Co", "Co", "Co", "Co", "Co", "Co", "Co", "Co", "Co", "Co", "Co", "Co", "Co", "Co", "Co", "Co", "Co", "Co", "Co", "Co", "Co", "Co", "Co", "Co", "Co", "Co", "Co", "Co", "Co", "Co", "Co", "Co", "Co", "Co", "Co", "Co", "Co", "Co", "Co", "Co", "Co", "Co", "Co", "Co", "Co", "Co", "Co", "Co", "Co", "Co", "Co", "Co", "Co", "Co", "Co", "Co", "Co", "Co", "Co", "Co", "Co", "Co", "Co", "Co", "Co", "Co", "Co", "Co", "Co", "Co", "Co", "Co", "Co", "Co", "Co", "Co", "Co", "Co"], "cell": [[9.8848, 0.0, 0.0], [-4.9424, 8.560488, 0.0], [0.0, 0.0, 12.0507]], "positions": [[0.0, 0.0, 0.0], [0.0, 1.426748, 2.00845], [0.0, 0.0, 4.0169], [0.0, 1.426748, 6.02535], [0.0, 0.0, 8.0338], [0.0, 1.426748, 10.04225], [-1.2356, 2.140122, 0.0], [-1.2356, 3.56687, 2.00845], [-1.2356, 2.140122, 4.0169], [-1.2356, 3.56687, 6.02535], [-1.2356, 2.140122, 8.0338], [-1.2356, 3.56687, 10.04225], [-2.4712, 4.280244, 0.0], [-2.4712, 5.706992, 2.00845], [-2.4712, 4.280244, 4.0169], [-2.4712, 5.706992, 6.02535], [-2.4712, 4.280244, 8.0338], [-2.4712, 5.706992, 10.04225], [-3.7068, 6.420366, 0.0], [-3.7068, 7.847114, 2.00845], [-3.7068, 6.420366, 4.0169], [-3.7068, 7.847114, 6.02535], [-3.7068, 6.420366, 8.0338], [-3.7068, 7.847114, 10.04225], [2.4712, 0.0, 0.0], [2.4712, 1.426748, 2.00845], [2.4712, 0.0, 4.0169], [2.4712, 1.426748, 6.02535], [2.4712, 0.0, 8.0338], [2.4712, 1.426748, 10.04225], [1.2356, 2.140122, 0.0], [1.2356, 3.56687, 2.00845], [1.2356, 2.140122, 4.0169], [1.2356, 3.56687, 6.02535], [1.2356, 2.140122, 8.0338], [1.2356, 3.56687, 10.04225], [0.0, 4.280244, 0.0], [0.0, 5.706992, 2.00845], [0.0, 4.280244, 4.0169], [0.0, 5.706992, 6.02535], [0.0, 4.280244, 8.0338], [0.0, 5.706992, 10.04225], [-1.2356, 6.420366, 0.0], [-1.2356, 7.847114, 2.00845], [-1.2356, 6.420366, 4.0169], [-1.2356, 7.847114, 6.02535], [-1.2356, 6.420366, 8.0338], [-1.2356, 7.847114, 10.04225], [4.9424, 0.0, 0.0], [4.9424, 1.426748, 2.00845], [4.9424, 0.0, 4.0169], [4.9424, 1.426748, 6.02535], [4.9424, 0.0, 8.0338], [4.9424, 1.426748, 10.04225], [3.7068, 2.140122, 0.0], [3.7068, 3.56687, 2.00845], [3.7068, 2.140122, 4.0169], [3.7068, 3.56687, 6.02535], [3.7068, 2.140122, 8.0338], [3.7068, 3.56687, 10.04225], [2.4712, 4.280244, 0.0], [2.4712, 5.706992, 2.00845], [2.4712, 4.280244, 4.0169], [2.4712, 5.706992, 6.02535], [2.4712, 4.280244, 8.0338], [2.4712, 5.706992, 10.04225], [1.2356, 6.420366, 0.0], [1.2356, 7.847114, 2.00845], [1.2356, 6.420366, 4.0169], [1.2356, 7.847114, 6.02535], [1.2356, 6.420366, 8.0338], [1.2356, 7.847114, 10.04225], [7.4136, 0.0, 0.0], [7.4136, 1.426748, 2.00845], [7.4136, 0.0, 4.0169], [7.4136, 1.426748, 6.02535], [7.4136, 0.0, 8.0338], [7.4136, 1.426748, 10.04225], [6.178, 2.140122, 0.0], [6.178, 3.56687, 2.00845], [6.178, 2.140122, 4.0169], [6.178, 3.56687, 6.02535], [6.178, 2.140122, 8.0338], [6.178, 3.56687, 10.04225], [4.9424, 4.280244, 0.0], [4.9424, 5.706992, 2.00845], [4.9424, 4.280244, 4.0169], [4.9424, 5.706992, 6.02535], [4.9424, 4.280244, 8.0338], [4.9424, 5.706992, 10.04225], [3.7068, 6.420366, 0.0], [3.7068, 7.847114, 2.00845], [3.7068, 6.420366, 4.0169], [3.7068, 7.847114, 6.02535], [3.7068, 6.420366, 8.0338], [3.7068, 7.847114, 10.04225]]}, "relaxed_by_dft_angstrom": {"symbols": ["Co", "Co", "Co", "Co", "Co", "Co", "Co", "Co", "Co", "Co", "Co", "Co", "Co", "Co", "Co", "Co", "Co", "Co", "Co", "Co", "Co", "Co", "Co", "Co", "Co", "Co", "Co", "Co", "Co", "Co", "Co", "Co", "Co", "Co", "Co", "Co", "Co", "Co", "Co", "Co", "Co", "Co", "Co", "Co", "Co", "Co", "Co", "Co", "Co", "Co", "Co", "Co", "Co", "Co", "Co", "Co", "Co", "Co", "Co", "Co", "Co", "Co", "Co", "Co", "Co", "Co", "Co", "Co", "Co", "Co", "Co", "Co", "Co", "Co", "Co", "Co", "Co", "Co", "Co", "Co", "Co", "Co", "Co", "Co", "Co", "Co", "Co", "Co", "Co", "Co", "Co", "Co", "Co", "Co", "Co", "Co"], "cell": [[9.8848, 0.0, 0.0], [-4.9424, 8.560488, 0.0], [0.0, 0.0, 12.0507]], "positions": [[-0.0, 0.0, -0.0], [-0.0, 1.426748, 2.00845], [-0.0, 0.0, 4.0169], [-0.0, 1.426748, 6.02535], [-0.0, 0.0, 8.0338], [-0.0, 1.426748, 10.04225], [-1.2356, 2.140122, -0.0], [-1.2356, 3.56687, 2.00845], [-1.2356, 2.140122, 4.0169], [-1.2356, 3.56687, 6.02535], [-1.2356, 2.140122, 8.0338], [-1.2356, 3.56687, 10.04225], [-2.4712, 4.280244, -0.0], [-2.4712, 5.706992, 2.00845], [-2.4712, 4.280244, 4.0169], [-2.4712, 5.706992, 6.02535], [-2.4712, 4.280244, 8.0338], [-2.4712, 5.706992, 10.04225], [-3.7068, 6.420366, -0.0], [-3.7068, 7.847114, 2.00845], [-3.7068, 6.420366, 4.0169], [-3.7068, 7.847114, 6.02535], [-3.7068, 6.420366, 8.0338], [-3.7068, 7.847114, 10.04225], [2.4712, 0.0, -0.0], [2.4712, 1.426748, 2.00845], [2.4712, 0.0, 4.0169], [2.4712, 1.426748, 6.02535], [2.4712, 0.0, 8.0338], [2.4712, 1.426748, 10.04225], [1.2356, 2.140122, -0.0], [1.2356, 3.56687, 2.00845], [1.2356, 2.140122, 4.0169], [1.2356, 3.56687, 6.02535], [1.2356, 2.140122, 8.0338], [1.2356, 3.56687, 10.04225], [-0.0, 4.280244, -0.0], [-0.0, 5.706992, 2.00845], [-0.0, 4.280244, 4.0169], [-0.0, 5.706992, 6.02535], [-0.0, 4.280244, 8.0338], [-0.0, 5.706992, 10.04225], [-1.2356, 6.420366, -0.0], [-1.2356, 7.847114, 2.00845], [-1.2356, 6.420366, 4.0169], [-1.2356, 7.847114, 6.02535], [-1.2356, 6.420366, 8.0338], [-1.2356, 7.847114, 10.04225], [4.9424, 0.0, -0.0], [4.9424, 1.426748, 2.00845], [4.9424, 0.0, 4.0169], [4.9424, 1.426748, 6.02535], [4.9424, 0.0, 8.0338], [4.9424, 1.426748, 10.04225], [3.7068, 2.140122, -0.0], [3.7068, 3.56687, 2.00845], [3.7068, 2.140122, 4.0169], [3.7068, 3.56687, 6.02535], [3.7068, 2.140122, 8.0338], [3.7068, 3.56687, 10.04225], [2.4712, 4.280244, -0.0], [2.4712, 5.706992, 2.00845], [2.4712, 4.280244, 4.0169], [2.4712, 5.706992, 6.02535], [2.4712, 4.280244, 8.0338], [2.4712, 5.706992, 10.04225], [1.2356, 6.420366, -0.0], [1.2356, 7.847114, 2.00845], [1.2356, 6.420366, 4.0169], [1.2356, 7.847114, 6.02535], [1.2356, 6.420366, 8.0338], [1.2356, 7.847114, 10.04225], [7.4136, 0.0, -0.0], [7.4136, 1.426748, 2.00845], [7.4136, 0.0, 4.0169], [7.4136, 1.426748, 6.02535], [7.4136, 0.0, 8.0338], [7.4136, 1.426748, 10.04225], [6.178, 2.140122, -0.0], [6.178, 3.56687, 2.00845], [6.178, 2.140122, 4.0169], [6.178, 3.56687, 6.02535], [6.178, 2.140122, 8.0338], [6.178, 3.56687, 10.04225], [4.9424, 4.280244, -0.0], [4.9424, 5.706992, 2.00845], [4.9424, 4.280244, 4.0169], [4.9424, 5.706992, 6.02535], [4.9424, 4.280244, 8.0338], [4.9424, 5.706992, 10.04225], [3.7068, 6.420366, -0.0], [3.7068, 7.847114, 2.00845], [3.7068, 6.420366, 4.0169], [3.7068, 7.847114, 6.02535], [3.7068, 6.420366, 8.0338], [3.7068, 7.847114, 10.04225]]}}, {"cell": "grain with one Sr", "site": "in place of one Co, 12 neighbours at 2.63–2.66 Å and the next at 3.44", "energy_from_the_grain_eV": 0.0, "dft_version": "0.2.0", "k_mesh": [7, 7, 5], "energy_eV": -491044.63254456996, "stress_GPa": [[-3.9503, -0.0, -0.0], [-0.0, -3.9503, -0.0], [-0.0, -0.0, -4.4975]], "total_site_moment_bohr_magnetons": 177.97, "start_made_by": "relaxation in the learned potential PET-OMat", "start_angstrom": {"symbols": ["Sr", "Co", "Co", "Co", "Co", "Co", "Co", "Co", "Co", "Co", "Co", "Co", "Co", "Co", "Co", "Co", "Co", "Co", "Co", "Co", "Co", "Co", "Co", "Co", "Co", "Co", "Co", "Co", "Co", "Co", "Co", "Co", "Co", "Co", "Co", "Co", "Co", "Co", "Co", "Co", "Co", "Co", "Co", "Co", "Co", "Co", "Co", "Co", "Co", "Co", "Co", "Co", "Co", "Co", "Co", "Co", "Co", "Co", "Co", "Co", "Co", "Co", "Co", "Co", "Co", "Co", "Co", "Co", "Co", "Co", "Co", "Co", "Co", "Co", "Co", "Co", "Co", "Co", "Co", "Co", "Co", "Co", "Co", "Co", "Co", "Co", "Co", "Co", "Co", "Co", "Co", "Co", "Co", "Co", "Co", "Co"], "cell": [[9.8848, 0.0, 0.0], [-4.9424, 8.560488, 0.0], [0.0, 0.0, 12.0507]], "positions": [[0.000944, 0.003897, 0.004883], [0.000944, 1.515143, 2.17561], [0.000944, 0.003897, 4.048206], [0.000944, 1.435769, 6.030233], [0.000944, 0.003897, 8.01226], [0.000944, 1.515143, 9.884856], [-1.297183, 2.275118, 0.004883], [-1.236372, 3.583903, 2.033612], [-1.254342, 2.154446, 4.055513], [-1.233281, 3.580543, 6.030233], [-1.254342, 2.154446, 8.004953], [-1.236372, 3.583903, 10.026853], [-2.460421, 4.289819, 0.004883], [-2.459738, 5.702834, 2.033612], [-2.473348, 4.282355, 4.030378], [-2.461102, 5.707191, 6.030233], [-2.473348, 4.282355, 8.030088], [-2.459738, 5.702834, 10.026853], [-3.623584, 6.304563, 0.004883], [-3.632678, 7.808761, 2.17561], [-3.706669, 6.402, 4.055513], [-3.701418, 7.848448, 6.030233], [-3.706669, 6.402, 8.004953], [-3.632678, 7.808761, 9.884856], [2.616943, -0.007503, 0.004883], [2.448366, 1.416916, 1.990301], [2.491017, 0.015732, 4.055513], [2.481613, 1.436112, 6.030233], [2.491017, 0.015732, 8.004953], [2.448366, 1.416916, 10.070164], [1.299071, 2.275118, 0.004883], [1.238261, 3.583903, 2.033612], [1.25623, 2.154446, 4.055513], [1.23517, 3.580543, 6.030233], [1.25623, 2.154446, 8.004953], [1.238261, 3.583903, 10.026853], [0.000944, 4.297233, 0.004883], [0.000944, 5.710889, 2.020306], [0.000944, 4.286233, 4.028092], [0.000944, 5.710889, 6.030233], [0.000944, 4.286233, 8.032374], [0.000944, 5.710889, 10.04016], [-1.223318, 6.417717, 0.004883], [-1.222421, 7.845929, 2.033612], [-1.232844, 6.423216, 4.028092], [-1.226876, 7.844932, 6.030233], [-1.232844, 6.423216, 8.032374], [-1.222421, 7.845929, 10.026853], [4.943344, -0.00746, 0.004883], [4.943344, 1.42793, 2.014511], [4.943344, 0.007467, 4.030378], [4.943344, 1.434343, 6.030233], [4.943344, 0.007467, 8.030088], [4.943344, 1.42793, 10.045955], [3.717431, 2.149611, 0.004883], [3.705393, 3.572124, 2.014511], [3.709535, 2.145052, 4.01001], [3.710947, 3.568917, 6.030233], [3.709535, 2.145052, 8.050456], [3.705393, 3.572124, 10.045955], [2.462309, 4.289819, 0.004883], [2.461626, 5.702834, 2.033612], [2.475236, 4.282355, 4.030378], [2.46299, 5.707191, 6.030233], [2.475236, 4.282355, 8.030088], [2.461626, 5.702834, 10.026853], [1.225206, 6.417717, 0.004883], [1.224309, 7.845929, 2.033612], [1.234732, 6.423216, 4.028092], [1.228765, 7.844932, 6.030233], [1.234732, 6.423216, 8.032374], [1.224309, 7.845929, 10.026853], [7.269746, -0.007503, 0.004883], [7.438323, 1.416916, 1.990301], [7.395671, 0.015732, 4.055513], [7.405075, 1.436112, 6.030233], [7.395671, 0.015732, 8.004953], [7.438323, 1.416916, 10.070164], [6.169258, 2.149611, 0.004883], [6.181295, 3.572124, 2.014511], [6.177153, 2.145052, 4.01001], [6.175741, 3.568917, 6.030233], [6.177153, 2.145052, 8.050456], [6.181295, 3.572124, 10.045955], [4.943344, 4.272956, 0.004883], [4.943344, 5.738345, 1.990301], [4.943344, 4.282073, 4.01001], [4.943344, 5.699954, 6.030233], [4.943344, 4.282073, 8.050456], [4.943344, 5.738345, 10.070164], [3.625472, 6.304563, 0.004883], [3.634566, 7.808761, 2.17561], [3.708557, 6.402, 4.055513], [3.703306, 7.848448, 6.030233], [3.708557, 6.402, 8.004953], [3.634566, 7.808761, 9.884856]]}, "relaxed_by_dft_angstrom": {"symbols": ["Sr", "Co", "Co", "Co", "Co", "Co", "Co", "Co", "Co", "Co", "Co", "Co", "Co", "Co", "Co", "Co", "Co", "Co", "Co", "Co", "Co", "Co", "Co", "Co", "Co", "Co", "Co", "Co", "Co", "Co", "Co", "Co", "Co", "Co", "Co", "Co", "Co", "Co", "Co", "Co", "Co", "Co", "Co", "Co", "Co", "Co", "Co", "Co", "Co", "Co", "Co", "Co", "Co", "Co", "Co", "Co", "Co", "Co", "Co", "Co", "Co", "Co", "Co", "Co", "Co", "Co", "Co", "Co", "Co", "Co", "Co", "Co", "Co", "Co", "Co", "Co", "Co", "Co", "Co", "Co", "Co", "Co", "Co", "Co", "Co", "Co", "Co", "Co", "Co", "Co", "Co", "Co", "Co", "Co", "Co", "Co"], "cell": [[9.8848, 0.0, 0.0], [-4.9424, 8.560488, 0.0], [0.0, 0.0, 12.0507]], "positions": [[0.000944, 0.003897, 0.004883], [0.000944, 1.518905, 2.192844], [0.000944, 0.003897, 4.057527], [0.000944, 1.445685, 6.030233], [0.000944, 0.003897, 8.002939], [0.000944, 1.518905, 9.867622], [-1.296014, 2.294721, 0.004883], [-1.23823, 3.592593, 2.033136], [-1.260796, 2.155129, 4.054408], [-1.231032, 3.582485, 6.030233], [-1.260796, 2.155129, 8.006057], [-1.23823, 3.592593, 10.02733], [-2.465517, 4.286877, 0.004883], [-2.453141, 5.69688, 2.033136], [-2.474652, 4.281602, 4.039241], [-2.458295, 5.708168, 6.030233], [-2.474652, 4.281602, 8.021225], [-2.453141, 5.69688, 10.02733], [-3.606023, 6.295774, 0.004883], [-3.629421, 7.806881, 2.192844], [-3.709304, 6.39607, 4.054408], [-3.692831, 7.843491, 6.030233], [-3.709304, 6.39607, 8.006057], [-3.629421, 7.806881, 9.867622], [2.633335, -0.018317, 0.004883], [2.441281, 1.412826, 1.9778], [2.494836, 0.020979, 4.054408], [2.482903, 1.436856, 6.030233], [2.494836, 0.020979, 8.006057], [2.441281, 1.412826, 10.082666], [1.297902, 2.294721, 0.004883], [1.240118, 3.592593, 2.033136], [1.262684, 2.155129, 4.054408], [1.23292, 3.582485, 6.030233], [1.262684, 2.155129, 8.006057], [1.240118, 3.592593, 10.02733], [0.000944, 4.319189, 0.004883], [0.000944, 5.710889, 2.041815], [0.000944, 4.282627, 4.039466], [0.000944, 5.710889, 6.030233], [0.000944, 4.282627, 8.021], [0.000944, 5.710889, 10.018651], [-1.204303, 6.406739, 0.004883], [-1.213966, 7.843193, 2.033136], [-1.235967, 6.425019, 4.039466], [-1.226319, 7.842013, 6.030233], [-1.235967, 6.425019, 8.021], [-1.213966, 7.843193, 10.02733], [4.943344, -0.001576, 0.004883], [4.943344, 1.430445, 2.015664], [4.943344, 0.008973, 4.039241], [4.943344, 1.432755, 6.030233], [4.943344, 0.008973, 8.021225], [4.943344, 1.430445, 10.044802], [3.730652, 2.157244, 0.004883], [3.707571, 3.570866, 2.015664], [3.7134, 2.147284, 4.007713], [3.709572, 3.569712, 6.030233], [3.7134, 2.147284, 8.052753], [3.707571, 3.570866, 10.044802], [2.467405, 4.286877, 0.004883], [2.455029, 5.69688, 2.033136], [2.47654, 4.281602, 4.039241], [2.460183, 5.708168, 6.030233], [2.47654, 4.281602, 8.021225], [2.455029, 5.69688, 10.02733], [1.206192, 6.406739, 0.004883], [1.215854, 7.843193, 2.033136], [1.237855, 6.425019, 4.039466], [1.228208, 7.842013, 6.030233], [1.237855, 6.425019, 8.021], [1.215854, 7.843193, 10.02733], [7.253353, -0.018317, 0.004883], [7.445407, 1.412826, 1.9778], [7.391852, 0.020979, 4.054408], [7.403785, 1.436856, 6.030233], [7.391852, 0.020979, 8.006057], [7.445407, 1.412826, 10.082666], [6.156036, 2.157244, 0.004883], [6.179117, 3.570866, 2.015664], [6.173288, 2.147284, 4.007713], [6.177117, 3.569712, 6.030233], [6.173288, 2.147284, 8.052753], [6.179117, 3.570866, 10.044802], [4.943344, 4.257689, 0.004883], [4.943344, 5.746527, 1.9778], [4.943344, 4.27761, 4.007713], [4.943344, 5.698465, 6.030233], [4.943344, 4.27761, 8.052753], [4.943344, 5.746527, 10.082666], [3.607911, 6.295774, 0.004883], [3.631309, 7.806881, 2.192844], [3.711192, 6.39607, 4.054408], [3.694719, 7.843491, 6.030233], [3.711192, 6.39607, 8.006057], [3.631309, 7.806881, 9.867622]]}}, {"cell": "clean (11-22) twin boundary", "dft_version": "0.2.0", "k_mesh": [5, 5, 2], "energy_eV": -410519.5424346271, "stress_GPa": [[1.3604, -0.0, -0.0], [-0.0, 0.4799, -0.1752], [-0.0, -0.1752, 0.0908]], "total_site_moment_bohr_magnetons": 152.52, "start_made_by": "relaxation in the learned potential PET-OMat", "start_angstrom": {"symbols": ["Co", "Co", "Co", "Co", "Co", "Co", "Co", "Co", "Co", "Co", "Co", "Co", "Co", "Co", "Co", "Co", "Co", "Co", "Co", "Co", "Co", "Co", "Co", "Co", "Co", "Co", "Co", "Co", "Co", "Co", "Co", "Co", "Co", "Co", "Co", "Co", "Co", "Co", "Co", "Co", "Co", "Co", "Co", "Co", "Co", "Co", "Co", "Co", "Co", "Co", "Co", "Co", "Co", "Co", "Co", "Co", "Co", "Co", "Co", "Co", "Co", "Co", "Co", "Co", "Co", "Co", "Co", "Co", "Co", "Co", "Co", "Co", "Co", "Co", "Co", "Co", "Co", "Co", "Co", "Co"], "cell": [[4.280244, 4.716176, -0.0], [-4.280244, 4.716176, -0.0], [0.0, 0.786029, 21.322806]], "positions": [[0.723944, 2.575243, 16.57412], [1.429356, 4.933331, 16.57412], [-1.423323, 6.639956, 17.659697], [-0.703622, 8.998044, 17.659697], [-3.556902, 5.983425, 18.693677], [1.429957, 3.625337, 18.693677], [2.86173, 5.321001, 19.757704], [-0.70843, 7.679089, 19.757704], [0.722395, 4.665199, 20.803039], [-2.849339, 7.023287, 20.803039], [2.862517, 3.218918, 0.538792], [-0.709217, 5.577006, 0.538792], [0.721608, 2.563116, 1.584127], [-2.848552, 4.921204, 1.584127], [-1.41678, 6.616868, 2.648154], [3.570079, 4.25878, 2.648154], [0.716799, 1.244161, 3.682134], [1.4365, 3.602249, 3.682134], [-1.416178, 5.308874, 4.767712], [-0.710766, 7.666962, 4.767712], [3.580911, 5.60091, 15.579038], [-1.427612, 7.958998, 15.579038], [0.703545, 3.863299, 14.423604], [-2.830489, 6.221387, 14.423604], [-1.425213, 7.945922, 13.262714], [-0.701731, 5.587834, 13.262714], [0.724181, 2.568097, 12.275909], [1.429119, 4.926185, 12.275909], [-1.421159, 6.626844, 11.177672], [-0.705785, 8.984932, 11.177672], [0.718963, 1.257273, 10.164159], [1.434337, 3.615361, 10.164159], [-1.415941, 5.31602, 9.065922], [-0.711003, 7.674108, 9.065922], [0.714909, 4.65437, 8.079118], [1.438391, 2.296283, 8.079118], [2.843667, 4.020818, 6.918227], [-0.690367, 6.378906, 6.918227], [1.440789, 2.283207, 5.762793], [-3.567734, 4.641295, 5.762793], [0.723944, 7.291419, 16.57412], [-2.850888, 4.933331, 16.57412], [2.856921, 6.639956, 17.659697], [-0.703622, 4.281868, 17.659697], [0.723342, 5.983425, 18.693677], [1.429957, 8.341513, 18.693677], [-1.418514, 5.321001, 19.757704], [-0.70843, 2.962913, 19.757704], [0.722395, 9.381375, 20.803039], [1.430905, 7.023287, 20.803039], [-1.417727, 3.218918, 0.538792], [-0.709217, 0.86083, 0.538792], [0.721608, 7.279292, 1.584127], [1.431692, 4.921204, 1.584127], [-1.41678, 1.900692, 2.648154], [-0.710165, 4.25878, 2.648154], [0.716799, 5.960337, 3.682134], [-2.843743, 3.602249, 3.682134], [2.864065, 5.308874, 4.767712], [-0.710766, 2.950786, 4.767712], [-0.699333, 5.60091, 15.579038], [-1.427612, 3.242822, 15.579038], [0.703545, 8.579475, 14.423604], [1.449755, 6.221387, 14.423604], [-1.425213, 3.229747, 13.262714], [3.578513, 5.587834, 13.262714], [0.724181, 7.284273, 12.275909], [-2.851125, 4.926185, 12.275909], [2.859085, 6.626844, 11.177672], [-0.705785, 4.268756, 11.177672], [0.718963, 5.973449, 10.164159], [-2.845907, 3.615361, 10.164159], [2.864303, 5.31602, 9.065922], [-0.711003, 2.957932, 9.065922], [-3.565335, 4.65437, 8.079118], [1.438391, 7.012458, 8.079118], [-1.436577, 4.020818, 6.918227], [-0.690367, 1.66273, 6.918227], [1.440789, 6.999383, 5.762793], [0.71251, 4.641295, 5.762793]]}, "relaxed_by_dft_angstrom": {"symbols": ["Co", "Co", "Co", "Co", "Co", "Co", "Co", "Co", "Co", "Co", "Co", "Co", "Co", "Co", "Co", "Co", "Co", "Co", "Co", "Co", "Co", "Co", "Co", "Co", "Co", "Co", "Co", "Co", "Co", "Co", "Co", "Co", "Co", "Co", "Co", "Co", "Co", "Co", "Co", "Co", "Co", "Co", "Co", "Co", "Co", "Co", "Co", "Co", "Co", "Co", "Co", "Co", "Co", "Co", "Co", "Co", "Co", "Co", "Co", "Co", "Co", "Co", "Co", "Co", "Co", "Co", "Co", "Co", "Co", "Co", "Co", "Co", "Co", "Co", "Co", "Co", "Co", "Co", "Co", "Co"], "cell": [[4.280244, 4.716176, 0.0], [-4.280244, 4.716176, 0.0], [0.0, 0.786029, 21.322806]], "positions": [[0.732962, 2.529974, 16.562484], [1.420337, 4.888062, 16.562484], [-1.426936, 6.599823, 17.658093], [-0.700009, 8.957911, 17.658093], [-3.56011, 5.962594, 18.68955], [1.433165, 3.604506, 18.68955], [2.861705, 5.31477, 19.758347], [-0.708406, 7.672858, 19.758347], [0.724321, 4.660887, 20.80102], [-2.851266, 7.018975, 20.80102], [2.864443, 3.22323, 0.540811], [-0.711144, 5.581318, 0.540811], [0.721583, 2.569347, 1.583484], [-2.848528, 4.927435, 1.583484], [-1.419988, 6.637699, 2.652281], [3.573287, 4.279611, 2.652281], [0.713186, 1.284294, 3.683738], [1.440113, 3.642382, 3.683738], [-1.40716, 5.354143, 4.779347], [-0.719785, 7.712231, 4.779347], [3.563577, 5.572901, 15.574572], [-1.410278, 7.930989, 15.574572], [0.697778, 3.814383, 14.421093], [-2.824722, 6.172471, 14.421093], [-1.410593, 7.943969, 13.262418], [-0.716351, 5.585881, 13.262418], [0.733114, 2.537089, 12.284213], [1.420186, 4.895177, 12.284213], [-1.429402, 6.611504, 11.176826], [-0.697543, 8.969592, 11.176826], [0.71072, 1.272613, 10.165005], [1.442579, 3.630701, 10.165005], [-1.407008, 5.347028, 9.057618], [-0.719936, 7.705116, 9.057618], [0.729529, 4.656324, 8.079413], [1.423771, 2.298236, 8.079413], [2.8379, 4.069734, 6.920738], [-0.6846, 6.427822, 6.920738], [1.423455, 2.311216, 5.76726], [-3.5504, 4.669304, 5.76726], [0.732962, 7.24615, 16.562484], [-2.859907, 4.888062, 16.562484], [2.853308, 6.599823, 17.658093], [-0.700009, 4.241735, 17.658093], [0.720134, 5.962594, 18.68955], [1.433165, 8.320682, 18.68955], [-1.418539, 5.31477, 19.758347], [-0.708406, 2.956682, 19.758347], [0.724321, 9.377063, 20.80102], [1.428978, 7.018975, 20.80102], [-1.415801, 3.22323, 0.540811], [-0.711144, 0.865142, 0.540811], [0.721583, 7.285523, 1.583484], [1.431716, 4.927435, 1.583484], [-1.419988, 1.921523, 2.652281], [-0.706957, 4.279611, 2.652281], [0.713186, 6.00047, 3.683738], [-2.840131, 3.642382, 3.683738], [2.873084, 5.354143, 4.779347], [-0.719785, 2.996055, 4.779347], [-0.716667, 5.572901, 15.574572], [-1.410278, 3.214813, 15.574572], [0.697778, 8.530559, 14.421093], [1.455522, 6.172471, 14.421093], [-1.410593, 3.227793, 13.262418], [3.563893, 5.585881, 13.262418], [0.733114, 7.253265, 12.284213], [-2.860058, 4.895177, 12.284213], [2.850842, 6.611504, 11.176826], [-0.697543, 4.253416, 11.176826], [0.71072, 5.988789, 10.165005], [-2.837665, 3.630701, 10.165005], [2.873236, 5.347028, 9.057618], [-0.719936, 2.98894, 9.057618], [-3.550715, 4.656324, 8.079413], [1.423771, 7.014412, 8.079413], [-1.442344, 4.069734, 6.920738], [-0.6846, 1.711646, 6.920738], [1.423455, 7.027392, 5.76726], [0.729844, 4.669304, 5.76726]]}}, {"cell": "(11-22) twin boundary with one Sr", "site": "in place of one Co, with the grains slid, 16 neighbours at 2.53–3.32 Å and the next at 3.72", "energy_from_the_grain_eV": -1.623, "dft_version": "0.2.0", "k_mesh": [5, 5, 2], "energy_eV": -408939.25852093793, "stress_GPa": [[-2.5791, -0.2741, 0.3973], [-0.2741, -6.7445, -0.805], [0.3973, -0.805, -7.2254]], "total_site_moment_bohr_magnetons": 150.68, "start_made_by": "relaxation in the learned potential PET-OMat", "start_angstrom": {"symbols": ["Co", "Co", "Co", "Co", "Co", "Co", "Co", "Co", "Co", "Co", "Co", "Co", "Co", "Co", "Co", "Co", "Co", "Co", "Co", "Co", "Co", "Co", "Co", "Co", "Co", "Co", "Co", "Co", "Co", "Co", "Co", "Co", "Co", "Co", "Co", "Co", "Co", "Co", "Co", "Co", "Co", "Co", "Co", "Co", "Co", "Co", "Co", "Co", "Co", "Co", "Co", "Co", "Co", "Co", "Co", "Co", "Co", "Co", "Co", "Co", "Co", "Co", "Co", "Co", "Co", "Co", "Co", "Co", "Co", "Co", "Co", "Co", "Sr", "Co", "Co", "Co", "Co", "Co", "Co", "Co"], "cell": [[4.280244, 4.716176, 0.0], [-4.280244, 4.716176, 0.0], [0.0, 0.786029, 21.322806]], "positions": [[0.722816, 2.454318, 16.615329], [1.410647, 4.817897, 16.611483], [-1.423684, 6.489658, 17.705268], [-0.702438, 8.8516, 17.691304], [-3.552509, 5.844283, 18.715046], [1.446067, 3.492364, 18.706805], [2.881025, 5.180378, 19.768213], [-0.682889, 7.546429, 19.760706], [0.752866, 4.514068, 20.797689], [-2.816284, 6.878945, 20.788407], [2.904557, 3.062343, 0.518174], [-0.666692, 5.430168, 0.50828], [0.776913, 2.395075, 1.555951], [-2.79317, 4.758231, 1.542332], [-1.358123, 6.452371, 2.607196], [3.64678, 4.088875, 2.580507], [0.792483, 1.068388, 3.634728], [1.512104, 3.452537, 3.623812], [-1.297303, 5.146195, 4.721341], [-0.59705, 7.486595, 4.681573], [3.513927, 5.477373, 15.627308], [-1.403452, 7.8243, 15.636649], [0.666304, 3.899318, 14.51241], [-2.867675, 6.250449, 14.492124], [-1.477358, 8.285522, 13.386028], [-0.746188, 5.914067, 13.381971], [0.666668, 2.821052, 12.391597], [1.361269, 5.188473, 12.333888], [-1.506751, 6.944853, 11.359347], [-0.765974, 9.252973, 11.330274], [0.711938, 1.632707, 10.301467], [1.304905, 3.90833, 10.294981], [-1.49709, 5.687539, 9.305752], [-0.935218, 7.834646, 9.175508], [0.497504, 4.960523, 8.140206], [1.22502, 2.749087, 8.010012], [3.033687, 3.860638, 6.711834], [-0.866441, 6.269367, 6.888741], [1.538391, 2.143573, 5.640279], [-3.381414, 4.359035, 5.661069], [0.723963, 7.170999, 16.615998], [-2.872018, 4.818119, 16.607936], [2.858447, 6.488488, 17.702268], [-0.702441, 4.135094, 17.69437], [0.727728, 5.845314, 18.714427], [1.446815, 8.208677, 18.705221], [-1.399502, 5.182236, 19.769596], [-0.68407, 2.82987, 19.760812], [0.755431, 9.22795, 20.797145], [1.46573, 6.876037, 20.78702], [-1.375393, 3.062241, 0.519042], [-0.660849, 0.708873, 0.504938], [0.772282, 7.099866, 1.549169], [1.492284, 4.757571, 1.539722], [-1.351963, 1.727197, 2.578997], [-0.636585, 4.120102, 2.573501], [0.800407, 5.786101, 3.64697], [-2.750852, 3.424237, 3.604659], [2.946918, 5.117061, 4.653958], [-0.652707, 2.840154, 4.614497], [-0.76558, 5.478623, 15.638541], [-1.402276, 3.111304, 15.638012], [0.663115, 8.607447, 14.506131], [1.418022, 6.251465, 14.495579], [-1.477783, 3.558435, 13.383184], [3.523291, 5.907641, 13.356622], [0.680912, 7.542184, 12.359247], [-2.936596, 5.1603, 12.348313], [2.770583, 6.976311, 11.333115], [-0.781848, 4.577571, 11.337475], [0.594379, 6.31991, 10.275094], [-3.018356, 3.936014, 10.151092], [2.91416, 5.701616, 8.752622], [-0.847598, 3.470139, 9.232858], [-3.014051, 5.094477, 7.788894], [0.905858, 7.557875, 7.881721], [-1.257416, 3.759175, 6.846828], [-0.422425, 1.545903, 6.466669], [1.507876, 6.726814, 5.791567], [0.837023, 4.448327, 5.825654]]}, "relaxed_by_dft_angstrom": {"symbols": ["Co", "Co", "Co", "Co", "Co", "Co", "Co", "Co", "Co", "Co", "Co", "Co", "Co", "Co", "Co", "Co", "Co", "Co", "Co", "Co", "Co", "Co", "Co", "Co", "Co", "Co", "Co", "Co", "Co", "Co", "Co", "Co", "Co", "Co", "Co", "Co", "Co", "Co", "Co", "Co", "Co", "Co", "Co", "Co", "Co", "Co", "Co", "Co", "Co", "Co", "Co", "Co", "Co", "Co", "Co", "Co", "Co", "Co", "Co", "Co", "Co", "Co", "Co", "Co", "Co", "Co", "Co", "Co", "Co", "Co", "Co", "Co", "Sr", "Co", "Co", "Co", "Co", "Co", "Co", "Co"], "cell": [[4.280244, 4.716176, 0.0], [-4.280244, 4.716176, 0.0], [0.0, 0.786029, 21.322806]], "positions": [[0.695003, 2.25967, 16.673907], [1.427409, 4.631442, 16.666659], [-1.443472, 6.338211, 17.6906], [-0.709649, 8.709151, 17.680755], [-3.576551, 5.67557, 18.739698], [1.434705, 3.345023, 18.734582], [2.853456, 5.011738, 19.756904], [-0.696037, 7.404227, 19.754744], [0.719207, 4.36574, 20.801978], [-2.829005, 6.750799, 20.790822], [2.864049, 2.921382, 0.508285], [-0.682233, 5.325421, 0.497471], [0.739412, 2.257854, 1.551148], [-2.806818, 4.670985, 1.538138], [-1.391932, 6.336514, 2.602744], [3.639288, 3.994422, 2.553491], [0.756848, 0.941707, 3.661672], [1.488881, 3.355363, 3.560386], [-1.319213, 5.043207, 4.684876], [-0.54762, 7.420843, 4.65394], [3.52627, 5.280101, 15.607912], [-1.421568, 7.617461, 15.599927], [0.726261, 3.651709, 14.626851], [-2.921515, 6.011994, 14.602781], [-1.401414, 8.851461, 13.509612], [-0.792107, 6.469457, 13.509817], [0.802347, 3.166669, 12.399471], [1.264796, 5.53023, 12.313514], [-1.333662, 7.369591, 11.419543], [-0.885235, 9.686764, 11.362289], [1.034126, 1.885372, 10.22431], [1.061148, 4.219009, 10.238746], [-1.188696, 5.922116, 9.204265], [-1.177165, 8.119625, 9.187537], [0.669308, 5.026914, 7.986133], [1.166597, 2.789138, 7.856504], [3.015711, 3.862595, 6.727175], [-0.853172, 6.227198, 6.814004], [1.618032, 2.116161, 5.562504], [-3.351148, 4.230823, 5.723683], [0.696011, 6.969787, 16.668242], [-2.858851, 4.632501, 16.668269], [2.838343, 6.335267, 17.695541], [-0.708825, 3.99351, 17.686931], [0.703303, 5.676472, 18.736442], [1.434293, 8.061989, 18.729131], [-1.426642, 5.019369, 19.76009], [-0.698324, 2.68987, 19.757123], [0.723332, 9.076528, 20.802621], [1.454344, 6.746697, 20.785498], [-1.409772, 2.928443, 0.509073], [-0.675567, 0.588901, 0.484119], [0.739752, 6.981238, 1.537657], [1.475763, 4.669257, 1.525693], [-1.379367, 1.605533, 2.551065], [-0.651551, 4.039082, 2.54255], [0.775974, 5.691634, 3.615548], [-2.769792, 3.337709, 3.596525], [2.887598, 4.972844, 4.592108], [-0.68703, 2.754054, 4.538582], [-0.7528, 5.269087, 15.61538], [-1.429061, 2.902096, 15.614754], [0.734322, 8.374153, 14.618409], [1.349173, 6.012506, 14.588515], [-1.400512, 4.120555, 13.511304], [3.469484, 6.478307, 13.501342], [0.832478, 7.886326, 12.375576], [-3.065796, 5.518442, 12.362774], [2.955153, 7.360281, 11.360997], [-0.928379, 4.996692, 11.395381], [0.783654, 6.640913, 10.250124], [-3.135848, 4.220133, 10.146609], [3.062216, 5.944766, 8.723315], [-1.000712, 3.708929, 9.194462], [-2.852046, 5.120818, 7.828446], [0.772257, 7.625812, 7.927014], [-1.198673, 3.661588, 6.803581], [-0.340598, 1.424471, 6.302961], [1.532775, 6.626767, 5.860954], [0.798363, 4.375274, 5.720968]]}}, {"cell": "(11-22) twin boundary with one Sr", "site": "in place of one Co, 0.5 Å from site 1, with like sites only 2.31 Å apart, 12 neighbours at 2.56–2.91 Å and the next at 3.15", "energy_from_the_grain_eV": -1.368, "dft_version": "0.2.0", "k_mesh": [5, 5, 2], "energy_eV": -408939.1748437644, "stress_GPa": [[-3.8717, -0.1541, 0.4039], [-0.1541, -4.9784, 0.3953], [0.4039, 0.3953, -5.8353]], "total_site_moment_bohr_magnetons": 149.88, "start_made_by": "relaxation in the learned potential PET-OMat", "start_angstrom": {"symbols": ["Co", "Co", "Co", "Co", "Co", "Co", "Co", "Co", "Co", "Co", "Co", "Co", "Co", "Co", "Co", "Co", "Co", "Co", "Co", "Co", "Co", "Co", "Co", "Co", "Co", "Co", "Co", "Co", "Co", "Co", "Co", "Co", "Co", "Co", "Co", "Co", "Co", "Co", "Co", "Co", "Co", "Co", "Co", "Co", "Co", "Co", "Co", "Co", "Co", "Co", "Co", "Co", "Co", "Co", "Co", "Co", "Co", "Co", "Co", "Co", "Co", "Co", "Co", "Co", "Co", "Co", "Co", "Co", "Co", "Co", "Co", "Co", "Co", "Co", "Co", "Co", "Co", "Co", "Co", "Sr"], "cell": [[4.280244, 4.716176, 0.0], [-4.280244, 4.716176, 0.0], [0.0, 0.786029, 21.322806]], "positions": [[0.740422, 2.507716, 16.569783], [1.434452, 4.8685, 16.568243], [-1.415306, 6.567519, 17.657609], [-0.683277, 8.926494, 17.653839], [-3.547366, 5.928258, 18.670442], [1.453595, 3.571429, 18.668587], [2.878194, 5.274011, 19.728263], [-0.684246, 7.633674, 19.729144], [0.744537, 4.620115, 20.753546], [-2.824912, 6.975206, 20.751408], [2.883148, 3.172053, 0.484641], [-0.68437, 5.529185, 0.485804], [0.743278, 2.513316, 1.498641], [-2.816321, 4.873119, 1.512284], [-1.383477, 6.575818, 2.577869], [3.595975, 4.214598, 2.570489], [0.74164, 1.241704, 3.586429], [1.48169, 3.53031, 3.537868], [-1.465802, 5.258925, 4.654003], [-0.751258, 7.606128, 4.760834], [3.566132, 5.545139, 15.596296], [-1.399104, 7.899785, 15.597105], [0.696693, 3.839114, 14.461057], [-2.818613, 6.194846, 14.453924], [-1.422503, 8.02818, 13.309918], [-0.711343, 5.661362, 13.303943], [0.717986, 2.60453, 12.358079], [1.414198, 4.967833, 12.352597], [-1.448136, 6.683033, 11.268878], [-0.708061, 9.059432, 11.243303], [0.670765, 1.365627, 10.23303], [1.443548, 3.678082, 10.289856], [-1.462329, 5.457356, 9.172184], [-0.724717, 7.78642, 9.182886], [0.642689, 4.750686, 8.423762], [1.391748, 2.435142, 8.144549], [3.124874, 4.028119, 7.063694], [-0.805274, 6.478152, 7.057334], [1.453005, 2.036995, 5.785293], [-3.612916, 4.636367, 5.693275], [0.740506, 7.225853, 16.570404], [-2.845202, 4.867841, 16.567895], [2.864647, 6.568127, 17.657122], [-0.683456, 4.21003, 17.653053], [0.733304, 5.928919, 18.670823], [1.453783, 8.287945, 18.669738], [-1.40177, 5.274857, 19.728384], [-0.68439, 2.918349, 19.727888], [0.743162, 9.336237, 20.752694], [1.456789, 6.976905, 20.753249], [-1.390539, 3.181336, 0.483029], [-0.684155, 0.81063, 0.482085], [0.743805, 7.233707, 1.499979], [1.454575, 4.872733, 1.514407], [-1.406583, 1.874735, 2.542032], [-0.667755, 4.229394, 2.599729], [0.739322, 6.00744, 3.551198], [-2.849369, 3.594234, 3.580452], [2.981602, 5.319905, 4.609927], [-0.745133, 2.854472, 4.633837], [-0.71345, 5.545815, 15.595425], [-1.398655, 3.183793, 15.593944], [0.697796, 8.560569, 14.457694], [1.456589, 6.201803, 14.455933], [-1.424041, 3.314795, 13.301915], [3.56503, 5.668131, 13.308617], [0.722094, 7.340804, 12.348157], [-2.866127, 4.966238, 12.326359], [2.83204, 6.696857, 11.239431], [-0.703319, 4.318721, 11.228666], [0.703738, 6.100188, 10.285433], [-2.859218, 3.71924, 10.209418], [2.836914, 5.422765, 9.098369], [-0.793629, 3.026529, 9.089467], [-3.548897, 4.829613, 8.132906], [1.334408, 7.069436, 8.089604], [-1.613895, 4.162169, 7.056519], [-0.738411, 1.772165, 6.89964], [1.470766, 7.224462, 5.733794], [0.860915, 4.610255, 5.955116]]}, "relaxed_by_dft_angstrom": {"symbols": ["Co", "Co", "Co", "Co", "Co", "Co", "Co", "Co", "Co", "Co", "Co", "Co", "Co", "Co", "Co", "Co", "Co", "Co", "Co", "Co", "Co", "Co", "Co", "Co", "Co", "Co", "Co", "Co", "Co", "Co", "Co", "Co", "Co", "Co", "Co", "Co", "Co", "Co", "Co", "Co", "Co", "Co", "Co", "Co", "Co", "Co", "Co", "Co", "Co", "Co", "Co", "Co", "Co", "Co", "Co", "Co", "Co", "Co", "Co", "Co", "Co", "Co", "Co", "Co", "Co", "Co", "Co", "Co", "Co", "Co", "Co", "Co", "Co", "Co", "Co", "Co", "Co", "Co", "Co", "Sr"], "cell": [[4.280244, 4.716176, 0.0], [-4.280244, 4.716176, 0.0], [0.0, 0.786029, 21.322806]], "positions": [[0.75216, 2.442676, 16.575414], [1.44939, 4.811811, 16.569143], [-1.404524, 6.51574, 17.66072], [-0.668419, 8.865328, 17.651108], [-3.542871, 5.886149, 18.675617], [1.470494, 3.518951, 18.66498], [2.883305, 5.233469, 19.720136], [-0.664675, 7.58651, 19.724534], [0.749813, 4.595392, 20.748229], [-2.801187, 6.935834, 20.742959], [2.890197, 3.167094, 0.476626], [-0.666406, 5.489283, 0.461206], [0.754947, 2.530922, 1.489182], [-2.803221, 4.868861, 1.50404], [-1.365133, 6.588669, 2.545587], [3.591201, 4.223514, 2.566022], [0.777387, 1.260597, 3.539267], [1.459465, 3.538209, 3.54537], [-1.38854, 5.241573, 4.642648], [-0.793492, 7.562892, 4.70649], [3.571435, 5.441007, 15.607917], [-1.379953, 7.794052, 15.605906], [0.72089, 3.824308, 14.492028], [-2.811127, 6.185907, 14.454182], [-1.400426, 8.171136, 13.352478], [-0.699005, 5.762978, 13.311001], [0.709458, 2.702824, 12.356943], [1.403057, 5.042724, 12.373905], [-1.440749, 6.795707, 11.331721], [-0.724139, 9.15888, 11.272188], [0.57422, 1.45084, 10.234175], [1.460257, 3.708935, 10.328766], [-1.59184, 5.576007, 9.305279], [-0.725583, 7.842165, 9.203739], [0.391558, 4.833408, 8.621783], [1.383141, 2.608452, 8.203516], [3.485897, 3.790729, 6.951363], [-1.030995, 6.282152, 7.088638], [1.374602, 2.051219, 5.763116], [-3.503346, 4.649332, 5.582259], [0.74623, 7.17116, 16.579257], [-2.826733, 4.807258, 16.581984], [2.871254, 6.519651, 17.659857], [-0.666159, 4.142888, 17.642632], [0.7378, 5.882835, 18.673877], [1.469665, 8.234017, 18.672248], [-1.398094, 5.228724, 19.712941], [-0.662597, 2.873507, 19.722372], [0.749311, 9.313128, 20.749335], [1.478531, 6.93424, 20.741514], [-1.39408, 3.161196, 0.474565], [-0.661763, 0.779122, 0.466323], [0.742028, 7.222343, 1.492159], [1.477187, 4.878569, 1.50308], [-1.381983, 1.894061, 2.53946], [-0.660264, 4.233557, 2.57465], [0.788479, 5.96243, 3.577759], [-2.849417, 3.570389, 3.533309], [3.042275, 5.334541, 4.612345], [-0.757593, 2.905355, 4.651498], [-0.717865, 5.440508, 15.592101], [-1.379246, 3.06612, 15.591022], [0.729156, 8.578174, 14.479225], [1.434134, 6.213669, 14.471638], [-1.404469, 3.471851, 13.326084], [3.548513, 5.810492, 13.348319], [0.735618, 7.466685, 12.364158], [-2.871569, 5.076715, 12.288211], [2.819198, 6.781341, 11.239915], [-0.714969, 4.38729, 11.179663], [0.726817, 6.203378, 10.352704], [-2.905889, 3.79447, 10.180244], [2.751151, 5.359864, 8.976881], [-0.898959, 2.960114, 9.045368], [-3.477378, 5.033026, 8.042189], [1.202007, 7.088227, 8.067066], [-1.620702, 4.017688, 7.003518], [-0.797705, 1.716597, 6.870814], [1.364691, 7.178564, 5.69124], [1.009175, 4.602297, 6.143313]]}}, {"cell": "(11-22) twin boundary with one Sr", "site": "in place of one Co, 0.2 Å from site 3, with like sites only 2.48 Å apart, 12 neighbours at 2.64–2.83 Å and the next at 3.25", "energy_from_the_grain_eV": -1.121, "dft_version": "0.2.0", "k_mesh": [5, 5, 2], "energy_eV": -408938.96273218794, "stress_GPa": [[-3.8709, -0.2864, 0.0022], [-0.2864, -4.0185, 0.0395], [0.0022, 0.0395, -5.5123]], "total_site_moment_bohr_magnetons": 149.33, "start_made_by": "relaxation in the learned potential PET-OMat", "start_angstrom": {"symbols": ["Co", "Co", "Co", "Co", "Co", "Co", "Co", "Co", "Co", "Co", "Co", "Co", "Co", "Co", "Co", "Co", "Co", "Co", "Co", "Co", "Co", "Co", "Co", "Co", "Co", "Co", "Co", "Co", "Co", "Co", "Co", "Co", "Co", "Co", "Co", "Co", "Co", "Co", "Co", "Co", "Co", "Co", "Co", "Co", "Co", "Co", "Co", "Co", "Co", "Co", "Co", "Co", "Co", "Co", "Co", "Co", "Co", "Co", "Co", "Co", "Co", "Co", "Co", "Sr", "Co", "Co", "Co", "Co", "Co", "Co", "Co", "Co", "Co", "Co", "Co", "Co", "Co", "Co", "Co", "Co"], "cell": [[4.280244, 4.716176, 0.0], [-4.280244, 4.716176, 0.0], [0.0, 0.786029, 21.322806]], "positions": [[0.782113, 2.54471, 16.665296], [1.430397, 4.822434, 16.78432], [-1.421399, 6.614703, 17.74744], [-0.702809, 8.973047, 17.743188], [-3.56924, 5.972484, 18.766496], [1.43628, 3.59938, 18.800409], [2.854488, 5.332485, 19.817262], [-0.704632, 7.686225, 19.828578], [0.711866, 4.667316, 20.86129], [-2.853579, 7.020537, 20.863509], [2.852525, 3.232367, 0.579622], [-0.713943, 5.589704, 0.584855], [0.709728, 2.574793, 1.613134], [-2.850744, 4.932756, 1.614295], [-1.431923, 6.64362, 2.668974], [3.569473, 4.285067, 2.667888], [0.700473, 1.288291, 3.687303], [1.437164, 3.647381, 3.68527], [-1.41803, 5.358424, 4.771147], [-0.723533, 7.718313, 4.770722], [3.765215, 5.574426, 15.688593], [-1.371751, 7.960455, 15.598165], [0.520832, 3.418438, 14.426502], [-2.692721, 6.105355, 14.424178], [-1.372253, 7.976758, 13.252942], [-0.789716, 5.586166, 13.147122], [0.784068, 2.551503, 12.193664], [1.430949, 4.829648, 12.076609], [-1.423149, 6.626602, 11.099864], [-0.699993, 8.984073, 11.103176], [0.700903, 1.282485, 10.101046], [1.446304, 3.624454, 10.064616], [-1.41108, 5.363436, 9.001751], [-0.717477, 7.719017, 8.997814], [0.718718, 4.661379, 8.02992], [1.420642, 2.295307, 8.026101], [2.826019, 4.077443, 6.891767], [-0.687634, 6.434566, 6.88493], [1.419975, 2.315315, 5.740201], [-3.560043, 4.671399, 5.745994], [0.695389, 7.31429, 16.73006], [-2.829837, 4.883006, 16.67324], [2.848639, 6.608234, 17.678518], [-0.686565, 4.242945, 17.769883], [0.72043, 5.982807, 18.781811], [1.442059, 8.332376, 18.786993], [-1.424262, 5.331323, 19.825787], [-0.715596, 2.955206, 19.820898], [0.714255, 9.387077, 20.857576], [1.427156, 7.024865, 20.865147], [-1.42628, 3.230102, 0.580895], [-0.713905, 0.871245, 0.582728], [0.709161, 7.293495, 1.61331], [1.42874, 4.933234, 1.614051], [-1.431811, 1.927258, 2.668366], [-0.710501, 4.284698, 2.668191], [0.700517, 6.005136, 3.685737], [-2.842996, 3.647875, 3.686127], [2.863064, 5.357578, 4.771301], [-0.723762, 3.001442, 4.770687], [-0.793961, 5.571934, 15.702734], [-1.385859, 3.31094, 15.690191], [0.729937, 8.617709, 14.426991], [1.53724, 5.967965, 14.429885], [-1.386768, 3.325393, 13.156943], [3.763479, 5.589983, 13.158874], [0.695213, 7.321319, 12.130492], [-2.828677, 4.890068, 12.184097], [2.845733, 6.620792, 11.167758], [-0.682358, 4.254752, 11.076761], [0.712686, 6.008407, 10.084268], [-2.827778, 3.641462, 10.078403], [2.866598, 5.365228, 9.009287], [-0.726834, 2.988228, 9.004383], [-3.559915, 4.667226, 8.035024], [1.41874, 7.02047, 8.023875], [-1.452515, 4.075687, 6.889626], [-0.68825, 1.716334, 6.887031], [1.420542, 7.029557, 5.738561], [0.719415, 4.672398, 5.742592]]}, "relaxed_by_dft_angstrom": {"symbols": ["Co", "Co", "Co", "Co", "Co", "Co", "Co", "Co", "Co", "Co", "Co", "Co", "Co", "Co", "Co", "Co", "Co", "Co", "Co", "Co", "Co", "Co", "Co", "Co", "Co", "Co", "Co", "Co", "Co", "Co", "Co", "Co", "Co", "Co", "Co", "Co", "Co", "Co", "Co", "Co", "Co", "Co", "Co", "Co", "Co", "Co", "Co", "Co", "Co", "Co", "Co", "Co", "Co", "Co", "Co", "Co", "Co", "Co", "Co", "Co", "Co", "Co", "Co", "Sr", "Co", "Co", "Co", "Co", "Co", "Co", "Co", "Co", "Co", "Co", "Co", "Co", "Co", "Co", "Co", "Co"], "cell": [[4.280244, 4.716176, 0.0], [-4.280244, 4.716176, 0.0], [0.0, 0.786029, 21.322806]], "positions": [[0.802263, 2.546593, 16.702248], [1.45205, 4.806374, 16.827302], [-1.407793, 6.602587, 17.774429], [-0.697772, 8.95683, 17.76111], [-3.576611, 5.964883, 18.774366], [1.44139, 3.581185, 18.835375], [2.848435, 5.335392, 19.821921], [-0.703457, 7.666501, 19.842626], [0.69887, 4.667689, 20.871553], [-2.856154, 7.004191, 20.879923], [2.834433, 3.232938, 0.585669], [-0.717017, 5.591292, 0.602295], [0.692595, 2.579806, 1.619615], [-2.855084, 4.932049, 1.622362], [-1.452931, 6.64661, 2.673736], [3.564022, 4.278492, 2.668883], [0.678493, 1.295807, 3.68943], [1.42943, 3.654669, 3.68897], [-1.437347, 5.369711, 4.771889], [-0.732137, 7.730964, 4.772288], [3.817857, 5.580063, 15.681937], [-1.343182, 7.975067, 15.602889], [0.577049, 3.339536, 14.437894], [-2.615047, 6.076412, 14.426986], [-1.349728, 8.003848, 13.244283], [-0.771417, 5.604519, 13.089393], [0.802461, 2.573034, 12.163405], [1.449949, 4.83218, 12.027714], [-1.41517, 6.627574, 11.057482], [-0.697016, 8.976593, 11.083457], [0.690292, 1.283371, 10.097382], [1.445083, 3.61748, 10.025838], [-1.416612, 5.360569, 8.973029], [-0.725865, 7.71142, 8.97584], [0.705439, 4.661317, 8.018525], [1.411776, 2.273141, 8.011422], [2.802063, 4.089684, 6.883914], [-0.6925, 6.447689, 6.86889], [1.411731, 2.33055, 5.729069], [-3.579488, 4.685831, 5.743532], [0.698628, 7.327376, 16.762558], [-2.824921, 4.870522, 16.706445], [2.84794, 6.60944, 17.66558], [-0.693908, 4.214902, 17.811147], [0.719067, 5.968816, 18.791304], [1.445538, 8.309544, 18.812025], [-1.431477, 5.327736, 19.846594], [-0.714605, 2.93285, 19.843596], [0.696376, 9.387549, 20.867811], [1.424948, 7.015339, 20.883217], [-1.442043, 3.230594, 0.588052], [-0.718995, 0.863995, 0.599513], [0.692334, 7.302104, 1.620301], [1.422955, 4.930726, 1.621687], [-1.453174, 1.929461, 2.671072], [-0.716805, 4.278105, 2.6706], [0.678063, 6.014581, 3.684807], [-2.849774, 3.6577, 3.691435], [2.844803, 5.366277, 4.768805], [-0.732267, 3.01228, 4.774193], [-0.773452, 5.558696, 15.739876], [-1.37682, 3.332505, 15.687743], [0.80181, 8.651174, 14.426707], [1.521825, 5.966397, 14.427137], [-1.368258, 3.370728, 13.175433], [3.817932, 5.601606, 13.168096], [0.697599, 7.354746, 12.101079], [-2.824888, 4.892685, 12.151339], [2.841222, 6.632609, 11.191347], [-0.693545, 4.234212, 11.033896], [0.707469, 6.005267, 10.074926], [-2.826792, 3.627422, 10.05024], [2.855825, 5.373414, 9.008001], [-0.72825, 2.9735, 8.974441], [-3.583692, 4.666954, 8.032348], [1.410301, 7.011848, 8.005708], [-1.476524, 4.086027, 6.880148], [-0.698269, 1.717816, 6.87253], [1.414789, 7.041316, 5.722328], [0.698729, 4.689053, 5.732102]]}}, {"cell": "clean (10-13) twin boundary", "dft_version": "0.2.0", "k_mesh": [5, 4, 2], "energy_eV": -492624.10364061885, "stress_GPa": [[1.2645, -0.041, 0.0491], [-0.041, -0.2056, 0.6245], [0.0491, 0.6245, -1.3736]], "total_site_moment_bohr_magnetons": 182.85, "start_made_by": "relaxation in the learned potential PET-OMat", "start_angstrom": {"symbols": ["Co", "Co", "Co", "Co", "Co", "Co", "Co", "Co", "Co", "Co", "Co", "Co", "Co", "Co", "Co", "Co", "Co", "Co", "Co", "Co", "Co", "Co", "Co", "Co", "Co", "Co", "Co", "Co", "Co", "Co", "Co", "Co", "Co", "Co", "Co", "Co", "Co", "Co", "Co", "Co", "Co", "Co", "Co", "Co", "Co", "Co", "Co", "Co", "Co", "Co", "Co", "Co", "Co", "Co", "Co", "Co", "Co", "Co", "Co", "Co", "Co", "Co", "Co", "Co", "Co", "Co", "Co", "Co", "Co", "Co", "Co", "Co", "Co", "Co", "Co", "Co", "Co", "Co", "Co", "Co", "Co", "Co", "Co", "Co", "Co", "Co", "Co", "Co", "Co", "Co", "Co", "Co", "Co", "Co", "Co", "Co"], "cell": [[7.4136, -0.0, -0.0], [-1.2356, 7.573413, -0.0], [-1.215007, 3.408036, 18.323157]], "positions": [[-0.071308, 6.622977, 14.481164], [2.400143, 10.134631, 14.23582], [1.165683, 8.470798, 15.61734], [-0.070311, 4.372035, 15.399248], [2.402095, 10.296046, 16.721732], [1.16606, 6.199172, 16.549107], [-0.068477, 4.54036, 17.865821], [-0.068237, 8.03134, 17.679883], [2.383431, 2.960263, 0.669732], [2.383671, 6.451243, 0.483794], [1.149134, 4.792431, 1.800508], [-0.086902, 0.695556, 1.627882], [2.385504, 6.619567, 2.950367], [1.149511, 2.520805, 2.732275], [-0.084949, 0.856972, 4.113794], [2.386501, 4.368625, 3.86845], [3.635179, 8.303129, 13.210129], [1.162331, 4.779273, 13.293184], [-0.075213, 2.949952, 12.064503], [-0.074289, 6.498415, 12.054003], [1.15883, 4.775444, 10.830948], [1.159183, 8.288173, 10.879035], [2.392717, 6.615387, 9.615849], [1.15929, 2.550564, 9.904503], [1.155904, 8.441039, 8.445111], [-0.077523, 4.376215, 8.733765], [1.156011, 2.70343, 7.470579], [1.156364, 6.216159, 7.518666], [2.389483, 4.493188, 6.295611], [2.390407, 8.041651, 6.285111], [1.152863, 6.21233, 5.05643], [1.151215, 2.688474, 5.139485], [2.399892, 6.622977, 14.481164], [4.871343, 10.134631, 14.23582], [3.636883, 8.470798, 15.61734], [2.400889, 4.372035, 15.399248], [4.873295, 10.296046, 16.721732], [3.63726, 6.199172, 16.549107], [2.402723, 4.54036, 17.865821], [2.402963, 8.03134, 17.679883], [4.854631, 2.960263, 0.669732], [4.854871, 6.451243, 0.483794], [3.620334, 4.792431, 1.800508], [2.384298, 0.695556, 1.627882], [4.856704, 6.619567, 2.950367], [3.620711, 2.520805, 2.732275], [2.386251, 0.856972, 4.113794], [4.857701, 4.368625, 3.86845], [-1.307221, 8.303129, 13.210129], [3.633531, 4.779273, 13.293184], [2.395987, 2.949952, 12.064503], [2.396911, 6.498415, 12.054003], [3.63003, 4.775444, 10.830948], [3.630383, 8.288173, 10.879035], [4.863917, 6.615387, 9.615849], [3.63049, 2.550564, 9.904503], [3.627104, 8.441039, 8.445111], [2.393677, 4.376215, 8.733765], [3.627211, 2.70343, 7.470579], [3.627564, 6.216159, 7.518666], [4.860683, 4.493188, 6.295611], [4.861607, 8.041651, 6.285111], [3.624063, 6.21233, 5.05643], [3.622415, 2.688474, 5.139485], [4.871092, 6.622977, 14.481164], [-0.071057, 10.134631, 14.23582], [-1.305517, 8.470798, 15.61734], [4.872089, 4.372035, 15.399248], [-0.069105, 10.296046, 16.721732], [-1.30514, 6.199172, 16.549107], [4.873923, 4.54036, 17.865821], [4.874163, 8.03134, 17.679883], [-0.087769, 2.960263, 0.669732], [-0.087529, 6.451243, 0.483794], [6.091534, 4.792431, 1.800508], [4.855498, 0.695556, 1.627882], [-0.085696, 6.619567, 2.950367], [6.091911, 2.520805, 2.732275], [4.857451, 0.856972, 4.113794], [-0.084699, 4.368625, 3.86845], [1.163979, 8.303129, 13.210129], [6.104731, 4.779273, 13.293184], [4.867187, 2.949952, 12.064503], [4.868111, 6.498415, 12.054003], [6.10123, 4.775444, 10.830948], [-1.312017, 8.288173, 10.879035], [-0.078483, 6.615387, 9.615849], [6.10169, 2.550564, 9.904503], [-1.315296, 8.441039, 8.445111], [4.864877, 4.376215, 8.733765], [6.098411, 2.70343, 7.470579], [6.098764, 6.216159, 7.518666], [-0.081717, 4.493188, 6.295611], [-0.080793, 8.041651, 6.285111], [6.095263, 6.21233, 5.05643], [6.093615, 2.688474, 5.139485]]}, "relaxed_by_dft_angstrom": {"symbols": ["Co", "Co", "Co", "Co", "Co", "Co", "Co", "Co", "Co", "Co", "Co", "Co", "Co", "Co", "Co", "Co", "Co", "Co", "Co", "Co", "Co", "Co", "Co", "Co", "Co", "Co", "Co", "Co", "Co", "Co", "Co", "Co", "Co", "Co", "Co", "Co", "Co", "Co", "Co", "Co", "Co", "Co", "Co", "Co", "Co", "Co", "Co", "Co", "Co", "Co", "Co", "Co", "Co", "Co", "Co", "Co", "Co", "Co", "Co", "Co", "Co", "Co", "Co", "Co", "Co", "Co", "Co", "Co", "Co", "Co", "Co", "Co", "Co", "Co", "Co", "Co", "Co", "Co", "Co", "Co", "Co", "Co", "Co", "Co", "Co", "Co", "Co", "Co", "Co", "Co", "Co", "Co", "Co", "Co", "Co", "Co"], "cell": [[7.4136, 0.0, 0.0], [-1.2356, 7.573413, 0.0], [-1.215007, 3.408036, 18.323157]], "positions": [[-0.06932, 6.64885, 14.47396], [2.400984, 10.188951, 14.239893], [1.166637, 8.493924, 15.610114], [-0.069882, 4.396785, 15.414468], [2.402877, 10.306472, 16.720107], [1.166482, 6.215333, 16.553379], [-0.067511, 4.54457, 17.866509], [-0.068581, 8.035026, 17.674411], [2.383775, 2.956576, 0.675203], [2.382705, 6.447033, 0.483105], [1.148712, 4.776269, 1.796236], [-0.087683, 0.68513, 1.629508], [2.385076, 6.594818, 2.935146], [1.148557, 2.497679, 2.739501], [-0.08579, 0.802652, 4.109722], [2.384514, 4.342753, 3.875654], [3.637808, 8.35349, 13.205769], [1.164238, 4.825351, 13.292336], [-0.073833, 2.960245, 12.063854], [-0.073758, 6.544958, 12.053278], [1.159217, 4.806254, 10.841246], [1.15712, 8.32475, 10.874947], [2.392562, 6.612077, 9.636264], [1.158405, 2.586865, 9.895426], [1.156789, 8.404738, 8.454189], [-0.077368, 4.379525, 8.713351], [1.158074, 2.666853, 7.474667], [1.155977, 6.185349, 7.508368], [2.388952, 4.446644, 6.296336], [2.389027, 8.031358, 6.285761], [1.150956, 6.166251, 5.057279], [1.148586, 2.638112, 5.143846], [2.40188, 6.64885, 14.47396], [4.872184, 10.188951, 14.239893], [3.637837, 8.493924, 15.610114], [2.401318, 4.396785, 15.414468], [4.874077, 10.306472, 16.720107], [3.637682, 6.215333, 16.553379], [2.403689, 4.54457, 17.866509], [2.402619, 8.035026, 17.674411], [4.854975, 2.956576, 0.675203], [4.853905, 6.447033, 0.483105], [3.619912, 4.776269, 1.796236], [2.383517, 0.68513, 1.629508], [4.856276, 6.594818, 2.935146], [3.619757, 2.497679, 2.739501], [2.38541, 0.802652, 4.109722], [4.855714, 4.342753, 3.875654], [-1.304592, 8.35349, 13.205769], [3.635438, 4.825351, 13.292336], [2.397367, 2.960245, 12.063854], [2.397442, 6.544958, 12.053278], [3.630417, 4.806254, 10.841246], [3.62832, 8.32475, 10.874947], [4.863762, 6.612077, 9.636264], [3.629605, 2.586865, 9.895426], [3.627989, 8.404738, 8.454189], [2.393832, 4.379525, 8.713351], [3.629274, 2.666853, 7.474667], [3.627177, 6.185349, 7.508368], [4.860152, 4.446644, 6.296336], [4.860227, 8.031358, 6.285761], [3.622156, 6.166251, 5.057279], [3.619786, 2.638112, 5.143846], [4.87308, 6.64885, 14.47396], [-0.070216, 10.188951, 14.239893], [-1.304563, 8.493924, 15.610114], [4.872518, 4.396785, 15.414468], [-0.068323, 10.306472, 16.720107], [-1.304718, 6.215333, 16.553379], [4.874889, 4.54457, 17.866509], [4.873819, 8.035026, 17.674411], [-0.087425, 2.956576, 0.675203], [-0.088495, 6.447033, 0.483105], [6.091112, 4.776269, 1.796236], [4.854717, 0.68513, 1.629508], [-0.086124, 6.594818, 2.935146], [6.090957, 2.497679, 2.739501], [4.85661, 0.802652, 4.109722], [-0.086686, 4.342753, 3.875654], [1.166608, 8.35349, 13.205769], [6.106638, 4.825351, 13.292336], [4.868567, 2.960245, 12.063854], [4.868642, 6.544958, 12.053278], [6.101617, 4.806254, 10.841246], [-1.31408, 8.32475, 10.874947], [-0.078638, 6.612077, 9.636264], [6.100805, 2.586865, 9.895426], [-1.314411, 8.404738, 8.454189], [4.865032, 4.379525, 8.713351], [6.100474, 2.666853, 7.474667], [6.098377, 6.185349, 7.508368], [-0.082248, 4.446644, 6.296336], [-0.082173, 8.031358, 6.285761], [6.093356, 6.166251, 5.057279], [6.090986, 2.638112, 5.143846]]}}, {"cell": "(10-13) twin boundary with one Sr", "site": "in place of one Co, 0.1 Å from site 4, with like sites only 2.47 Å apart, 12 neighbours at 2.60–2.81 Å and the next at 3.37", "energy_from_the_grain_eV": -1.193, "dft_version": "0.2.0", "k_mesh": [5, 4, 2], "energy_eV": -491043.6965699889, "stress_GPa": [[-3.1208, -0.0057, 0.028], [-0.0057, -3.0835, 0.7043], [0.028, 0.7043, -5.6776]], "total_site_moment_bohr_magnetons": 179.42, "start_made_by": "relaxation in the learned potential PET-OMat", "start_angstrom": {"symbols": ["Co", "Co", "Co", "Co", "Co", "Co", "Co", "Co", "Co", "Co", "Co", "Co", "Co", "Co", "Co", "Co", "Co", "Co", "Co", "Co", "Co", "Co", "Co", "Co", "Co", "Co", "Co", "Co", "Co", "Sr", "Co", "Co", "Co", "Co", "Co", "Co", "Co", "Co", "Co", "Co", "Co", "Co", "Co", "Co", "Co", "Co", "Co", "Co", "Co", "Co", "Co", "Co", "Co", "Co", "Co", "Co", "Co", "Co", "Co", "Co", "Co", "Co", "Co", "Co", "Co", "Co", "Co", "Co", "Co", "Co", "Co", "Co", "Co", "Co", "Co", "Co", "Co", "Co", "Co", "Co", "Co", "Co", "Co", "Co", "Co", "Co", "Co", "Co", "Co", "Co", "Co", "Co", "Co", "Co", "Co", "Co"], "cell": [[7.4136, 0.0, 0.0], [-1.2356, 7.573413, 0.0], [-1.215007, 3.408036, 18.323157]], "positions": [[-0.067202, 6.661618, 14.489624], [2.403973, 10.201798, 14.259701], [1.169676, 8.505035, 15.626314], [-0.066643, 4.406626, 15.420881], [2.404176, 10.316727, 16.720839], [1.167742, 6.224011, 16.550024], [-0.069816, 4.552871, 17.846853], [-0.068843, 8.042303, 17.662277], [2.380191, 2.965715, 0.649658], [2.382927, 6.449588, 0.465969], [1.144534, 4.786699, 1.763535], [-0.082906, 0.689617, 1.603943], [2.385017, 6.606239, 2.929592], [1.135121, 2.513741, 2.702083], [-0.082532, 0.779583, 4.088605], [2.353272, 4.361441, 3.816363], [3.640776, 8.360668, 13.257515], [1.165811, 4.837438, 13.317242], [-0.071969, 2.970373, 12.100635], [-0.075093, 6.553153, 12.088288], [1.155646, 4.822884, 10.88146], [1.146034, 8.335828, 10.956446], [2.39143, 6.638616, 9.653995], [1.143285, 2.606943, 9.941581], [1.102375, 8.458287, 8.657636], [-0.084065, 4.347314, 8.734318], [1.184992, 2.635835, 7.476819], [1.089642, 6.091688, 7.595244], [2.378078, 4.480179, 6.299717], [2.395246, 8.178428, 6.29364], [1.084244, 6.070696, 4.977616], [1.175654, 2.600046, 5.144767], [2.405156, 6.655131, 14.492977], [4.875548, 10.198562, 14.25664], [3.638701, 8.504776, 15.626693], [2.403162, 4.404434, 15.419903], [4.876809, 10.314845, 16.713339], [3.641576, 6.222967, 16.549682], [2.404501, 4.557663, 17.842733], [2.40441, 8.039435, 17.666818], [4.860056, 2.9663, 0.64764], [4.860224, 6.448124, 0.458352], [3.619171, 4.790751, 1.765387], [2.382167, 0.682568, 1.567501], [4.866593, 6.594095, 2.888191], [3.62172, 2.502069, 2.679391], [2.332659, 0.836062, 3.918498], [4.893694, 4.354998, 3.815667], [-1.300195, 8.366973, 13.215508], [3.637742, 4.838324, 13.316967], [2.395133, 2.977613, 12.101343], [2.396903, 6.552378, 12.082157], [3.62913, 4.829737, 10.881496], [3.629104, 8.338832, 10.962547], [4.869216, 6.619191, 9.686654], [3.628879, 2.599768, 9.96313], [3.679567, 8.45972, 8.659968], [2.360983, 4.405782, 8.783103], [3.61916, 2.851513, 7.61987], [3.685802, 6.079347, 7.599104], [4.881273, 4.406969, 6.298246], [4.984542, 7.958385, 6.285382], [3.68121, 6.059115, 4.973822], [3.610783, 2.826266, 5.006006], [4.878905, 6.660744, 14.49054], [-0.067843, 10.198586, 14.257042], [-1.3016, 8.505315, 15.610684], [4.874578, 4.406264, 15.421365], [-0.06648, 10.315709, 16.717723], [-1.301374, 6.225491, 16.547385], [4.882659, 4.552229, 17.848017], [4.878637, 8.039935, 17.658495], [-0.084673, 2.960197, 0.646188], [-0.090286, 6.451727, 0.457415], [6.098257, 4.774221, 1.756421], [4.85689, 0.683631, 1.563754], [-0.095761, 6.576872, 2.894583], [6.105886, 2.503222, 2.696579], [4.906615, 0.835572, 3.916489], [-0.092636, 4.307562, 3.858595], [1.174949, 8.362582, 13.254321], [6.109649, 4.836919, 13.320631], [4.870949, 2.97795, 12.102685], [4.873429, 6.552462, 12.087764], [6.106504, 4.811473, 10.888034], [-1.311393, 8.328741, 10.893438], [-0.087329, 6.59721, 9.681557], [6.11473, 2.595734, 9.946253], [-1.310656, 8.38241, 8.469177], [4.903765, 4.395936, 8.780457], [6.078264, 2.619688, 7.479431], [6.101479, 6.138861, 7.541768], [-0.089168, 4.397395, 6.296414], [-0.20385, 7.976639, 6.282713], [6.096071, 6.119754, 5.028242], [6.069432, 2.585267, 5.138222]]}, "relaxed_by_dft_angstrom": {"symbols": ["Co", "Co", "Co", "Co", "Co", "Co", "Co", "Co", "Co", "Co", "Co", "Co", "Co", "Co", "Co", "Co", "Co", "Co", "Co", "Co", "Co", "Co", "Co", "Co", "Co", "Co", "Co", "Co", "Co", "Sr", "Co", "Co", "Co", "Co", "Co", "Co", "Co", "Co", "Co", "Co", "Co", "Co", "Co", "Co", "Co", "Co", "Co", "Co", "Co", "Co", "Co", "Co", "Co", "Co", "Co", "Co", "Co", "Co", "Co", "Co", "Co", "Co", "Co", "Co", "Co", "Co", "Co", "Co", "Co", "Co", "Co", "Co", "Co", "Co", "Co", "Co", "Co", "Co", "Co", "Co", "Co", "Co", "Co", "Co", "Co", "Co", "Co", "Co", "Co", "Co", "Co", "Co", "Co", "Co", "Co", "Co"], "cell": [[7.4136, 0.0, 0.0], [-1.2356, 7.573413, 0.0], [-1.215007, 3.408036, 18.323157]], "positions": [[-0.066143, 6.662466, 14.489363], [2.40393, 10.200016, 14.266656], [1.171924, 8.508932, 15.624176], [-0.065379, 4.406387, 15.418252], [2.404179, 10.319086, 16.722576], [1.16799, 6.219117, 16.552616], [-0.069856, 4.557484, 17.838712], [-0.070058, 8.040302, 17.661514], [2.376821, 2.972592, 0.644595], [2.383352, 6.441156, 0.466466], [1.147302, 4.798119, 1.7531], [-0.082945, 0.686621, 1.608213], [2.389625, 6.620537, 2.955293], [1.131033, 2.509832, 2.696136], [-0.080203, 0.789478, 4.081884], [2.344813, 4.340134, 3.795585], [3.640236, 8.352187, 13.280053], [1.164857, 4.830562, 13.309026], [-0.070205, 2.962696, 12.106839], [-0.078109, 6.550473, 12.097246], [1.159454, 4.822358, 10.887259], [1.146242, 8.333152, 10.976903], [2.395907, 6.658806, 9.614602], [1.138575, 2.605022, 9.946684], [1.093497, 8.498735, 8.683227], [-0.088718, 4.340253, 8.740523], [1.185534, 2.643014, 7.473551], [1.061537, 6.090412, 7.596984], [2.369243, 4.533017, 6.299819], [2.402812, 8.147316, 6.304072], [1.06368, 6.06845, 4.971071], [1.178788, 2.607873, 5.144549], [2.405296, 6.649237, 14.485353], [4.878317, 10.194699, 14.257999], [3.636741, 8.508619, 15.62576], [2.403262, 4.402408, 15.418586], [4.877929, 10.32105, 16.70196], [3.641149, 6.217296, 16.552148], [2.404453, 4.568361, 17.830154], [2.404119, 8.030799, 17.673169], [4.862664, 2.972275, 0.638831], [4.863493, 6.443313, 0.455063], [3.616356, 4.801634, 1.769013], [2.384015, 0.668764, 1.564811], [4.866325, 6.59414, 2.885374], [3.624772, 2.48725, 2.668014], [2.32833, 0.86582, 3.910151], [4.908928, 4.338503, 3.807463], [-1.298141, 8.363736, 13.211827], [3.640067, 4.828338, 13.307055], [2.396014, 2.977374, 12.101995], [2.396897, 6.540362, 12.074472], [3.623787, 4.83371, 10.87647], [3.627474, 8.337224, 10.988031], [4.858771, 6.617376, 9.687183], [3.628563, 2.590902, 9.978291], [3.684609, 8.504552, 8.687243], [2.349896, 4.395336, 8.805716], [3.60559, 2.87936, 7.639622], [3.705601, 6.069574, 7.609908], [4.891286, 4.408825, 6.297635], [4.991065, 7.934925, 6.287304], [3.697226, 6.047891, 4.962194], [3.600604, 2.851249, 4.984621], [4.879354, 6.658735, 14.487087], [-0.069591, 10.194742, 14.26237], [-1.301301, 8.507726, 15.600308], [4.872815, 4.406031, 15.420143], [-0.065161, 10.31845, 16.715633], [-1.301675, 6.220267, 16.550004], [4.883421, 4.555486, 17.842186], [4.880791, 8.037849, 17.65637], [-0.084122, 2.965748, 0.627605], [-0.092388, 6.455369, 0.447306], [6.098166, 4.781897, 1.743417], [4.855801, 0.66811, 1.559957], [-0.09749, 6.571869, 2.891408], [6.110666, 2.494451, 2.691733], [4.91146, 0.86708, 3.909965], [-0.096674, 4.298336, 3.853141], [1.178766, 8.357324, 13.272218], [6.112231, 4.829497, 13.316393], [4.869635, 2.978565, 12.108468], [4.8786, 6.541892, 12.093573], [6.103613, 4.808413, 10.899404], [-1.312988, 8.317722, 10.883087], [-0.083826, 6.590411, 9.680774], [6.114532, 2.592094, 9.95438], [-1.30963, 8.389198, 8.465705], [4.916536, 4.383039, 8.792494], [6.083484, 2.619539, 7.481101], [6.10089, 6.135681, 7.531724], [-0.093894, 4.391596, 6.292187], [-0.205198, 7.962376, 6.286749], [6.096533, 6.124642, 5.044866], [6.076227, 2.585356, 5.137563]]}}, {"cell": "(10-13) twin boundary with one Sr", "site": "in place of one Co, 0.4 Å from site 1, with like sites only 2.33 Å apart, 11 neighbours at 2.48–2.84 Å and the next at 3.20", "energy_from_the_grain_eV": -0.753, "dft_version": "0.2.0", "k_mesh": [5, 4, 2], "energy_eV": -491043.3138277277, "stress_GPa": [[-3.0817, -0.1217, -0.0005], [-0.1217, -4.3274, -0.346], [-0.0005, -0.346, -4.9904]], "total_site_moment_bohr_magnetons": 179.55, "start_made_by": "relaxation in the learned potential PET-OMat", "start_angstrom": {"symbols": ["Co", "Co", "Co", "Co", "Co", "Co", "Co", "Co", "Co", "Co", "Co", "Co", "Co", "Co", "Co", "Co", "Co", "Co", "Co", "Co", "Co", "Co", "Co", "Co", "Co", "Co", "Co", "Co", "Co", "Co", "Co", "Co", "Co", "Co", "Co", "Co", "Co", "Co", "Co", "Co", "Co", "Co", "Co", "Co", "Co", "Co", "Co", "Co", "Co", "Co", "Co", "Co", "Co", "Co", "Co", "Co", "Co", "Co", "Co", "Co", "Co", "Co", "Co", "Sr", "Co", "Co", "Co", "Co", "Co", "Co", "Co", "Co", "Co", "Co", "Co", "Co", "Co", "Co", "Co", "Co", "Co", "Co", "Co", "Co", "Co", "Co", "Co", "Co", "Co", "Co", "Co", "Co", "Co", "Co", "Co", "Co"], "cell": [[7.4136, 0.0, 0.0], [-1.2356, 7.573413, 0.0], [-1.215007, 3.408036, 18.323157]], "positions": [[-0.067696, 6.669397, 14.482045], [2.402908, 10.205524, 14.250454], [1.168505, 8.505355, 15.610754], [-0.068491, 4.408095, 15.41529], [2.404325, 10.31128, 16.711664], [1.167874, 6.218275, 16.541601], [-0.070402, 4.543139, 17.846005], [-0.069893, 8.031348, 17.652228], [2.375741, 2.948833, 0.641413], [2.384858, 6.434351, 0.454844], [1.144397, 4.761157, 1.749738], [-0.087138, 0.690548, 1.603098], [2.384482, 6.572064, 2.885401], [1.169157, 2.489806, 2.734876], [-0.08358, 0.777376, 4.077572], [2.345035, 4.389339, 3.79927], [3.641349, 8.373856, 13.223698], [1.163373, 4.849858, 13.311716], [-0.073612, 2.980851, 12.07636], [-0.075353, 6.571766, 12.075679], [1.148246, 4.830453, 10.87784], [1.141045, 8.347422, 10.89843], [2.391944, 6.662134, 9.679484], [1.158185, 2.609211, 9.904889], [1.155192, 8.412382, 8.454615], [-0.085925, 4.377335, 8.731523], [1.186539, 2.696212, 7.468337], [1.104799, 6.170851, 7.580933], [2.321778, 4.56387, 6.395604], [2.397614, 7.711262, 6.38633], [1.132948, 6.127107, 5.023652], [1.022042, 2.658199, 5.1149], [2.403721, 6.667278, 14.482845], [4.876678, 10.204511, 14.249134], [3.638182, 8.504764, 15.611958], [2.401792, 4.405957, 15.414136], [4.874791, 10.309591, 16.708675], [3.639582, 6.217002, 16.541516], [2.404891, 4.543658, 17.843032], [2.404263, 8.029866, 17.657771], [4.864099, 2.946787, 0.640732], [4.857655, 6.435958, 0.455496], [3.622554, 4.750361, 1.771331], [2.382604, 0.668743, 1.575752], [4.871127, 6.563887, 2.879552], [3.620574, 2.480838, 2.62145], [2.300922, 0.673952, 3.980317], [4.902787, 4.391218, 3.803775], [-1.301159, 8.376832, 13.212801], [3.63715, 4.850651, 13.314751], [2.387753, 2.994017, 12.1051], [2.393452, 6.571428, 12.07765], [3.63273, 4.853502, 10.889459], [3.632413, 8.352601, 10.909587], [4.868846, 6.664308, 9.676344], [3.629897, 2.615404, 10.032446], [3.631127, 8.410258, 8.454689], [2.363752, 4.447123, 8.801612], [3.633165, 2.768614, 7.809288], [3.658993, 6.154426, 7.58671], [4.946104, 4.553615, 6.391934], [4.83199, 8.032354, 6.266281], [3.636232, 6.055343, 5.034094], [3.623469, 2.461698, 5.344164], [4.87706, 6.667928, 14.483731], [-0.071271, 10.204487, 14.2494], [-1.302994, 8.504804, 15.606498], [4.87487, 4.407196, 15.415657], [-0.067547, 10.311169, 16.711531], [-1.302863, 6.219301, 16.54845], [4.879512, 4.54042, 17.847993], [4.87664, 8.030385, 17.650796], [-0.087328, 2.945726, 0.666202], [-0.092689, 6.44043, 0.451697], [6.095133, 4.749474, 1.745707], [4.855985, 0.667121, 1.581843], [-0.097507, 6.563887, 2.875678], [6.063961, 2.480957, 2.742172], [4.940186, 0.643994, 4.003934], [-0.092247, 4.369088, 3.826631], [1.170655, 8.376483, 13.218563], [6.110438, 4.84972, 13.313467], [4.87826, 2.994713, 12.107398], [4.875581, 6.572135, 12.078608], [6.110938, 4.828375, 10.881256], [-1.310632, 8.358441, 10.887226], [-0.087433, 6.630916, 9.669153], [6.098981, 2.603852, 9.907343], [-1.311744, 8.445358, 8.452901], [4.905421, 4.44901, 8.798076], [6.075269, 2.683281, 7.466638], [6.115226, 6.239205, 7.528717], [-0.087208, 4.458883, 6.297733], [-0.05736, 8.057696, 6.26538], [6.102148, 6.177319, 5.046517], [6.224935, 2.644016, 5.118756]]}, "relaxed_by_dft_angstrom": {"symbols": ["Co", "Co", "Co", "Co", "Co", "Co", "Co", "Co", "Co", "Co", "Co", "Co", "Co", "Co", "Co", "Co", "Co", "Co", "Co", "Co", "Co", "Co", "Co", "Co", "Co", "Co", "Co", "Co", "Co", "Co", "Co", "Co", "Co", "Co", "Co", "Co", "Co", "Co", "Co", "Co", "Co", "Co", "Co", "Co", "Co", "Co", "Co", "Co", "Co", "Co", "Co", "Co", "Co", "Co", "Co", "Co", "Co", "Co", "Co", "Co", "Co", "Co", "Co", "Sr", "Co", "Co", "Co", "Co", "Co", "Co", "Co", "Co", "Co", "Co", "Co", "Co", "Co", "Co", "Co", "Co", "Co", "Co", "Co", "Co", "Co", "Co", "Co", "Co", "Co", "Co", "Co", "Co", "Co", "Co", "Co", "Co"], "cell": [[7.4136, 0.0, 0.0], [-1.2356, 7.573413, 0.0], [-1.215007, 3.408036, 18.323157]], "positions": [[-0.067185, 6.672342, 14.488055], [2.402551, 10.206374, 14.238254], [1.167546, 8.501163, 15.607115], [-0.069073, 4.40692, 15.408225], [2.403787, 10.297958, 16.714439], [1.168025, 6.212153, 16.534182], [-0.071261, 4.529547, 17.847776], [-0.06943, 8.029453, 17.639336], [2.37079, 2.927705, 0.644057], [2.380947, 6.427716, 0.437195], [1.144517, 4.738691, 1.752596], [-0.091755, 0.694967, 1.596528], [2.386855, 6.532937, 2.879835], [1.168122, 2.484339, 2.729919], [-0.076106, 0.774607, 4.07392], [2.349259, 4.351316, 3.792857], [3.643084, 8.375695, 13.217186], [1.162383, 4.858671, 13.315314], [-0.072974, 2.987681, 12.08841], [-0.077666, 6.590542, 12.087281], [1.145398, 4.842209, 10.891014], [1.130563, 8.351584, 10.885249], [2.395177, 6.686208, 9.674129], [1.155635, 2.624364, 9.929328], [1.174032, 8.448912, 8.408227], [-0.091792, 4.381034, 8.748362], [1.180941, 2.726137, 7.469398], [1.047027, 6.175036, 7.629003], [2.319099, 4.629814, 6.410944], [2.40314, 7.523716, 6.384472], [1.094073, 6.143605, 4.976166], [1.026062, 2.685529, 5.123999], [2.403077, 6.66396, 14.484652], [4.874278, 10.203109, 14.245633], [3.635506, 8.500453, 15.606982], [2.402067, 4.401757, 15.402114], [4.874459, 10.306385, 16.702493], [3.636205, 6.213995, 16.530485], [2.404791, 4.535272, 17.839133], [2.402924, 8.01913, 17.649778], [4.867266, 2.922513, 0.640939], [4.859951, 6.433476, 0.44127], [3.62106, 4.731966, 1.761432], [2.38593, 0.650248, 1.572631], [4.884874, 6.534379, 2.869471], [3.619137, 2.480527, 2.61358], [2.292442, 0.666291, 3.968175], [4.895727, 4.35731, 3.793585], [-1.302382, 8.379834, 13.220346], [3.637171, 4.853374, 13.315715], [2.387131, 3.011456, 12.110356], [2.39085, 6.584223, 12.071153], [3.63417, 4.868173, 10.886101], [3.633602, 8.355759, 10.899707], [4.871509, 6.693212, 9.677406], [3.625227, 2.61897, 10.067832], [3.62518, 8.445438, 8.40786], [2.348161, 4.46251, 8.843429], [3.644129, 2.879661, 7.854458], [3.699577, 6.14799, 7.650393], [4.962873, 4.562668, 6.395679], [4.855661, 8.031096, 6.261956], [3.659101, 6.031632, 4.991284], [3.624075, 2.404251, 5.421298], [4.874335, 6.66855, 14.486319], [-0.071246, 10.203685, 14.245818], [-1.303953, 8.500009, 15.609505], [4.871594, 4.405967, 15.403735], [-0.068831, 10.307133, 16.709185], [-1.304915, 6.207427, 16.546943], [4.876309, 4.527913, 17.843434], [4.872204, 8.031853, 17.632468], [-0.088514, 2.940282, 0.640972], [-0.096401, 6.429657, 0.442417], [6.095886, 4.720048, 1.741547], [4.851207, 0.648788, 1.575381], [-0.106937, 6.550559, 2.846789], [6.052454, 2.46785, 2.741671], [4.956669, 0.62231, 3.996004], [-0.100677, 4.369463, 3.824697], [1.171673, 8.382023, 13.211241], [6.113149, 4.856095, 13.320288], [4.880547, 3.009948, 12.112877], [4.880546, 6.582586, 12.080302], [6.113128, 4.837928, 10.903472], [-1.311669, 8.378142, 10.905453], [-0.090888, 6.646503, 9.67642], [6.094731, 2.613373, 9.929931], [-1.303599, 8.46602, 8.462514], [4.93099, 4.464019, 8.841056], [6.111165, 2.690345, 7.455924], [6.116973, 6.264037, 7.523791], [-0.087924, 4.480688, 6.3071], [-0.083276, 8.077823, 6.263006], [6.096711, 6.201928, 5.030936], [6.235821, 2.648075, 5.118985]]}}, {"cell": "(10-13) twin boundary with one Sr", "site": "in place of one Co, 0.4 Å from site 1, with like sites only 2.33 Å apart, 11 neighbours at 2.47–2.85 Å and the next at 3.23", "energy_from_the_grain_eV": -0.702, "dft_version": "0.2.0", "k_mesh": [5, 4, 2], "energy_eV": -491043.23955030914, "stress_GPa": [[-2.9466, -0.1302, 0.0283], [-0.1302, -4.2887, 1.4128], [0.0283, 1.4128, -5.278]], "total_site_moment_bohr_magnetons": 179.55, "start_made_by": "relaxation in the learned potential PET-OMat", "start_angstrom": {"symbols": ["Co", "Co", "Co", "Co", "Co", "Co", "Co", "Co", "Co", "Co", "Co", "Co", "Co", "Co", "Co", "Co", "Co", "Co", "Co", "Co", "Co", "Co", "Co", "Co", "Co", "Co", "Co", "Co", "Co", "Co", "Co", "Co", "Co", "Co", "Co", "Co", "Co", "Co", "Co", "Co", "Co", "Co", "Co", "Co", "Co", "Co", "Co", "Co", "Co", "Co", "Co", "Co", "Co", "Co", "Co", "Co", "Co", "Co", "Co", "Co", "Co", "Co", "Co", "Co", "Co", "Co", "Co", "Co", "Co", "Co", "Co", "Co", "Co", "Co", "Co", "Co", "Co", "Co", "Co", "Co", "Co", "Co", "Co", "Co", "Co", "Co", "Co", "Co", "Co", "Co", "Sr", "Co", "Co", "Co", "Co", "Co"], "cell": [[7.4136, 0.0, 0.0], [-1.2356, 7.573413, 0.0], [-1.215007, 3.408036, 18.323157]], "positions": [[-0.064489, 6.660597, 14.495877], [2.399751, 10.197333, 14.26204], [1.168856, 8.506404, 15.618206], [-0.067694, 4.408642, 15.42959], [2.403868, 10.321586, 16.723677], [1.168834, 6.229448, 16.562621], [-0.062778, 4.55896, 17.863047], [-0.063323, 8.052566, 17.666087], [2.385214, 2.970133, 0.673041], [2.381786, 6.467317, 0.469538], [1.159865, 4.792528, 1.767198], [-0.079784, 0.699503, 1.606009], [2.378284, 6.609273, 2.90753], [1.148688, 2.50706, 2.735457], [-0.081831, 0.802659, 4.105785], [2.377204, 4.335305, 3.86446], [3.642597, 8.357618, 13.246], [1.167147, 4.83266, 13.328091], [-0.067658, 2.965111, 12.113341], [-0.068153, 6.546166, 12.091181], [1.162931, 4.784313, 10.902707], [1.153843, 8.339684, 10.90446], [2.380157, 6.585321, 9.699672], [1.128955, 2.574285, 9.891358], [1.158297, 8.38338, 8.486461], [-0.030863, 4.437838, 8.801948], [1.289591, 2.675506, 7.502828], [1.162989, 6.197408, 7.523313], [2.383352, 4.458162, 6.29779], [2.414796, 8.058205, 6.308212], [1.168806, 6.21503, 5.042352], [1.124475, 2.647656, 5.158102], [2.402777, 6.661166, 14.497037], [4.874584, 10.197688, 14.26666], [3.638983, 8.50804, 15.625888], [2.402781, 4.409094, 15.430076], [4.875824, 10.321758, 16.72675], [3.639477, 6.227474, 16.556287], [2.403626, 4.559397, 17.862591], [2.400631, 8.052812, 17.668463], [4.841773, 2.980215, 0.649697], [4.852335, 6.464443, 0.470304], [3.609187, 4.794793, 1.771049], [2.387994, 0.710286, 1.621826], [4.85717, 6.627726, 2.899804], [3.620982, 2.511132, 2.737822], [2.38756, 0.835704, 4.11454], [4.833902, 4.390394, 3.800917], [-1.301227, 8.35718, 13.240185], [3.635082, 4.833716, 13.327719], [2.397651, 2.957857, 12.082236], [2.392886, 6.546543, 12.092013], [3.624333, 4.797782, 10.897598], [3.622025, 8.324654, 10.935409], [4.859706, 6.605067, 9.692234], [3.648323, 2.583542, 9.900081], [3.529211, 8.266762, 8.572663], [2.386568, 4.409199, 8.767716], [3.504927, 2.692188, 7.511349], [3.611792, 6.142991, 7.542053], [4.790995, 4.557142, 6.198639], [4.866016, 7.739074, 6.185909], [3.576324, 6.151461, 4.991874], [3.646261, 2.658125, 5.158983], [4.876145, 6.658219, 14.497873], [-0.065241, 10.196274, 14.260683], [-1.302428, 8.507557, 15.623377], [4.874168, 4.406937, 15.430577], [-0.066079, 10.320044, 16.720669], [-1.301876, 6.22672, 16.555731], [4.87569, 4.563358, 17.865691], [4.876036, 8.048734, 17.667673], [-0.071607, 2.979976, 0.647746], [-0.081345, 6.464758, 0.468893], [6.094833, 4.808055, 1.75986], [4.847302, 0.698034, 1.611554], [-0.077793, 6.631015, 2.901912], [6.093421, 2.502066, 2.624207], [4.854795, 0.806107, 4.105527], [-0.053624, 4.394135, 3.805138], [1.170447, 8.362276, 13.224477], [6.10845, 4.832714, 13.324791], [4.860807, 2.967988, 12.114051], [4.86681, 6.545647, 12.092562], [6.102137, 4.808141, 10.883498], [-1.317588, 8.320658, 10.925995], [-0.065814, 6.590557, 9.69699], [6.098889, 2.592872, 10.052107], [-1.217993, 8.234098, 8.547704], [4.823614, 4.438133, 8.808071], [6.104003, 2.501892, 7.315022], [6.105912, 6.071793, 7.531883], [0.003035, 4.551672, 6.20561], [-0.112583, 8.032836, 6.304754], [6.123302, 6.136326, 4.987703], [6.094744, 2.718318, 4.843595]]}, "relaxed_by_dft_angstrom": {"symbols": ["Co", "Co", "Co", "Co", "Co", "Co", "Co", "Co", "Co", "Co", "Co", "Co", "Co", "Co", "Co", "Co", "Co", "Co", "Co", "Co", "Co", "Co", "Co", "Co", "Co", "Co", "Co", "Co", "Co", "Co", "Co", "Co", "Co", "Co", "Co", "Co", "Co", "Co", "Co", "Co", "Co", "Co", "Co", "Co", "Co", "Co", "Co", "Co", "Co", "Co", "Co", "Co", "Co", "Co", "Co", "Co", "Co", "Co", "Co", "Co", "Co", "Co", "Co", "Co", "Co", "Co", "Co", "Co", "Co", "Co", "Co", "Co", "Co", "Co", "Co", "Co", "Co", "Co", "Co", "Co", "Co", "Co", "Co", "Co", "Co", "Co", "Co", "Co", "Co", "Co", "Sr", "Co", "Co", "Co", "Co", "Co"], "cell": [[7.4136, 0.0, 0.0], [-1.2356, 7.573413, 0.0], [-1.215007, 3.408036, 18.323157]], "positions": [[-0.057522, 6.657993, 14.494273], [2.404458, 10.193969, 14.26942], [1.170628, 8.51203, 15.60039], [-0.066895, 4.411321, 15.434234], [2.406904, 10.327823, 16.717187], [1.170334, 6.232484, 16.569473], [-0.062405, 4.56818, 17.857516], [-0.058659, 8.062144, 17.657791], [2.385956, 2.97639, 0.670234], [2.383312, 6.486361, 0.462285], [1.164607, 4.81329, 1.741568], [-0.073146, 0.701425, 1.610888], [2.375407, 6.631549, 2.898881], [1.144743, 2.511878, 2.72886], [-0.087156, 0.848348, 4.147998], [2.372836, 4.33613, 3.848562], [3.654555, 8.340846, 13.266963], [1.168017, 4.824027, 13.333596], [-0.067328, 2.942415, 12.118231], [-0.071604, 6.533062, 12.091561], [1.162285, 4.736453, 10.917596], [1.120989, 8.334002, 10.883861], [2.369287, 6.557026, 9.726263], [1.097667, 2.562603, 9.889523], [1.171877, 8.387982, 8.4811], [-0.057687, 4.404179, 8.804682], [1.298507, 2.676594, 7.500634], [1.154262, 6.221212, 7.542778], [2.382504, 4.486399, 6.296786], [2.389347, 8.08137, 6.311361], [1.172076, 6.238203, 5.052661], [1.161748, 2.665142, 5.168702], [2.406109, 6.657665, 14.497582], [4.878605, 10.193368, 14.274669], [3.641127, 8.509688, 15.628933], [2.404119, 4.410242, 15.437143], [4.877564, 10.325156, 16.728867], [3.642839, 6.231771, 16.553997], [2.408359, 4.570975, 17.856252], [2.399537, 8.061698, 17.665408], [4.837721, 3.005113, 0.644519], [4.852834, 6.473711, 0.471936], [3.606484, 4.816341, 1.754649], [2.390163, 0.735492, 1.610045], [4.859107, 6.655915, 2.900899], [3.62518, 2.52191, 2.727749], [2.391751, 0.860581, 4.110745], [4.818958, 4.401651, 3.765799], [-1.29065, 8.341641, 13.253493], [3.634458, 4.822716, 13.333403], [2.396729, 2.945806, 12.099583], [2.38147, 6.528883, 12.099484], [3.618288, 4.76638, 10.906256], [3.599765, 8.309365, 10.958616], [4.85523, 6.56689, 9.712715], [3.645636, 2.57775, 9.907995], [3.511774, 8.26238, 8.61337], [2.369714, 4.409739, 8.76485], [3.516303, 2.724684, 7.509112], [3.576763, 6.178547, 7.588256], [4.78734, 4.619574, 6.193234], [4.871245, 7.5458, 6.147534], [3.520799, 6.146195, 4.939807], [3.636401, 2.694884, 5.162336], [4.882311, 6.652852, 14.500361], [-0.062725, 10.19267, 14.2647], [-1.302186, 8.507637, 15.622264], [4.875511, 4.404756, 15.443449], [-0.06468, 10.326427, 16.713308], [-1.300839, 6.229313, 16.55603], [4.877011, 4.575876, 17.875726], [4.878125, 8.0521, 17.668086], [-0.063785, 3.003577, 0.642689], [-0.077669, 6.473427, 0.470135], [6.097543, 4.827773, 1.762636], [4.840272, 0.702705, 1.61991], [-0.072734, 6.662368, 2.899211], [6.093443, 2.500141, 2.59494], [4.868071, 0.849048, 4.149329], [-0.023018, 4.404414, 3.770977], [1.184296, 8.357321, 13.21192], [6.110631, 4.819123, 13.327875], [4.856483, 2.94772, 12.121264], [4.860947, 6.523373, 12.103556], [6.095435, 4.763631, 10.90558], [-1.34172, 8.305601, 10.941983], [-0.050464, 6.531741, 9.702652], [6.082451, 2.568095, 10.045325], [-1.1809, 8.206332, 8.57928], [4.830577, 4.411161, 8.810366], [6.104388, 2.415177, 7.232456], [6.12045, 6.066297, 7.565594], [0.015407, 4.561897, 6.211303], [-0.088321, 8.033232, 6.305845], [6.165852, 6.123629, 4.919938], [6.102952, 2.836214, 4.796494]]}}, {"cell": "clean Σ7(0001) twist boundary", "dft_version": "0.2.0", "k_mesh": [5, 5, 2], "energy_eV": -431046.17620130535, "stress_GPa": [[-1.3442, -0.006, 0.0108], [-0.006, -1.329, -0.0313], [0.0108, -0.0313, -3.2466]], "total_site_moment_bohr_magnetons": 160.09, "start_made_by": "relaxation in the learned potential PET-OMat", "start_angstrom": {"symbols": ["Co", "Co", "Co", "Co", "Co", "Co", "Co", "Co", "Co", "Co", "Co", "Co", "Co", "Co", "Co", "Co", "Co", "Co", "Co", "Co", "Co", "Co", "Co", "Co", "Co", "Co", "Co", "Co", "Co", "Co", "Co", "Co", "Co", "Co", "Co", "Co", "Co", "Co", "Co", "Co", "Co", "Co", "Co", "Co", "Co", "Co", "Co", "Co", "Co", "Co", "Co", "Co", "Co", "Co", "Co", "Co", "Co", "Co", "Co", "Co", "Co", "Co", "Co", "Co", "Co", "Co", "Co", "Co", "Co", "Co", "Co", "Co", "Co", "Co", "Co", "Co", "Co", "Co", "Co", "Co", "Co", "Co", "Co", "Co"], "cell": [[6.178, 2.140122, 0.0], [1.2356, 6.420366, 0.0], [1.2356, -3.56687, 24.167073]], "positions": [[3.109958, 3.232717, 21.205928], [8.099019, 4.728176, 19.216501], [3.102737, -1.06841, 21.168282], [1.842533, -1.735277, 19.167559], [4.30839, 1.082923, 21.205928], [3.066512, 0.329176, 19.167559], [5.570951, 3.195693, 21.205928], [4.329766, 2.503778, 19.193029], [5.565366, -1.063092, 21.180393], [5.607125, 4.547676, 19.216501], [6.792076, 1.072266, 21.168282], [5.461155, 0.375604, 19.216501], [8.036886, 3.227232, 21.168282], [6.844653, 2.497068, 19.167559], [0.62075, 0.366037, 1.018913], [8.038783, 4.641519, 23.182431], [1.853599, 2.504658, 1.017459], [1.856845, -1.771724, 23.183884], [3.093213, 4.64079, 1.018913], [3.09092, 0.359794, 23.183884], [4.332936, 6.784751, 1.018913], [4.329766, 2.503778, 23.198662], [4.329766, 2.503778, 1.002681], [4.326596, -1.777195, 23.182431], [5.568612, 4.647761, 1.017459], [5.56632, 0.366766, 23.182431], [6.802687, 6.77928, 1.017459], [6.805933, 2.502897, 23.183884], [0.560513, 0.27938, 4.984842], [5.549575, 1.774838, 2.995415], [1.814879, 2.510487, 5.033784], [0.622646, 1.780323, 3.033061], [3.198378, 4.631952, 4.984842], [1.867456, 3.935289, 3.033061], [3.052408, 0.459879, 4.984842], [3.094166, 6.070648, 3.02095], [4.329766, 2.503778, 5.008314], [3.088582, 1.811862, 2.995415], [5.593021, 4.678379, 5.033784], [4.351142, 3.924633, 2.995415], [6.816999, 6.742833, 5.033784], [5.556796, 6.075965, 3.033061], [1.35106, -1.677017, 15.078952], [6.196111, 0.234161, 17.068379], [4.862754, 3.838095, 15.116598], [3.460077, 3.582513, 17.117321], [7.140845, 2.893567, 15.078952], [5.698824, 2.717583, 17.117321], [3.261794, -0.125582, 15.078952], [1.858566, -0.349718, 17.091851], [6.800966, 5.357274, 15.104486], [4.126539, -1.165478, 17.068379], [2.90772, 2.2982, 15.116598], [7.609048, 4.162406, 17.068379], [5.218825, 1.375039, 15.116598], [3.830398, 1.211237, 17.117321], [2.564355, 4.742569, 11.098894], [6.095178, 0.264987, 13.102449], [4.855951, 3.824851, 11.100347], [3.448776, 3.620003, 13.100996], [7.151322, 2.913273, 11.098894], [5.736941, 2.708625, 13.100996], [3.273622, -0.144509, 11.098894], [1.858566, -0.349718, 13.086218], [6.800966, 5.357274, 11.115126], [5.38591, 5.152064, 13.102449], [2.922591, 2.298931, 11.100347], [1.508211, 2.094282, 13.102449], [5.210756, 1.387552, 11.100347], [3.803581, 1.182705, 13.100996], [2.463421, 4.773394, 7.132964], [7.308473, 6.684573, 9.122391], [4.829134, 3.796319, 7.084023], [3.440708, 3.632517, 9.084745], [1.050484, 0.84515, 7.132964], [5.751812, 2.709356, 9.084745], [4.532993, 6.173033, 7.132964], [1.858566, -0.349718, 9.096857], [6.800966, 5.357274, 7.109492], [5.397738, 5.133138, 9.122391], [2.960709, 2.289972, 7.084023], [1.518688, 2.113989, 9.122391], [5.199456, 1.425042, 7.084023], [3.796779, 1.169461, 9.084745]]}, "relaxed_by_dft_angstrom": {"symbols": ["Co", "Co", "Co", "Co", "Co", "Co", "Co", "Co", "Co", "Co", "Co", "Co", "Co", "Co", "Co", "Co", "Co", "Co", "Co", "Co", "Co", "Co", "Co", "Co", "Co", "Co", "Co", "Co", "Co", "Co", "Co", "Co", "Co", "Co", "Co", "Co", "Co", "Co", "Co", "Co", "Co", "Co", "Co", "Co", "Co", "Co", "Co", "Co", "Co", "Co", "Co", "Co", "Co", "Co", "Co", "Co", "Co", "Co", "Co", "Co", "Co", "Co", "Co", "Co", "Co", "Co", "Co", "Co", "Co", "Co", "Co", "Co", "Co", "Co", "Co", "Co", "Co", "Co", "Co", "Co", "Co", "Co", "Co", "Co"], "cell": [[6.178, 2.140122, 0.0], [1.2356, 6.420366, 0.0], [1.2356, -3.56687, 24.167073]], "positions": [[3.113488, 3.237392, 21.178122], [8.104955, 4.732617, 19.207993], [3.109112, -1.064983, 21.14821], [1.845696, -1.74068, 19.164713], [4.302576, 1.083643, 21.178122], [3.06961, 0.334617, 19.164713], [5.573234, 3.190298, 21.178122], [4.329766, 2.503778, 19.206269], [5.565366, -1.063092, 21.175832], [5.608003, 4.540315, 19.207993], [6.791856, 1.065032, 21.14821], [5.454341, 0.378523, 19.207993], [8.030731, 3.231041, 21.14821], [6.838393, 2.497031, 19.164713], [0.619379, 0.366729, 1.002921], [8.040153, 4.640826, 23.198422], [1.853692, 2.502887, 0.995248], [1.855358, -1.77269, 23.206095], [3.093298, 4.639257, 1.002921], [3.0925, 0.358989, 23.206095], [4.334221, 6.785591, 1.002921], [4.329766, 2.503778, 23.218346], [4.329766, 2.503778, 0.982997], [4.325311, -1.778036, 23.198422], [5.567032, 4.648567, 0.995248], [5.566234, 0.368299, 23.198422], [6.804175, 6.780246, 0.995248], [6.805841, 2.504668, 23.206095], [0.554578, 0.274939, 4.99335], [5.546044, 1.770163, 3.023222], [1.821139, 2.510525, 5.03663], [0.628802, 1.776515, 3.053133], [3.205192, 4.629032, 4.99335], [1.867677, 3.942524, 3.053133], [3.051529, 0.467241, 4.99335], [3.094166, 6.070648, 3.025511], [4.329766, 2.503778, 4.995074], [3.086298, 1.817257, 3.023222], [5.589923, 4.672939, 5.03663], [4.356956, 3.923913, 3.023222], [6.813837, 6.748235, 5.03663], [5.55042, 6.072539, 3.053133], [1.356725, -1.678507, 15.106758], [6.203522, 0.234343, 17.076887], [4.869883, 3.839346, 15.13667], [3.459219, 3.588715, 17.120167], [7.136722, 2.889405, 15.106758], [5.704623, 2.715225, 17.120167], [3.260251, -0.119931, 15.106758], [1.858566, -0.349718, 17.078611], [6.800966, 5.357274, 15.109048], [4.122676, -1.15915, 17.076887], [2.903072, 2.303748, 15.13667], [7.6055, 4.155896, 17.076887], [5.216344, 1.368239, 15.13667], [3.825457, 1.207394, 17.120167], [2.563706, 4.741177, 11.114885], [6.095826, 0.266379, 13.086458], [4.854928, 3.8263, 11.122559], [3.44701, 3.619842, 13.078785], [7.15044, 2.914531, 11.114885], [5.737685, 2.710235, 13.078785], [3.275152, -0.144374, 11.114885], [1.858566, -0.349718, 13.066533], [6.800966, 5.357274, 11.13481], [5.384381, 5.15193, 13.086458], [2.921848, 2.29732, 11.122559], [1.509092, 2.093025, 13.086458], [5.212523, 1.387713, 11.122559], [3.804604, 1.181256, 13.078785], [2.45601, 4.773212, 7.124457], [7.302807, 6.686062, 9.094585], [4.834076, 3.800162, 7.081176], [3.443188, 3.639317, 9.064674], [1.054032, 0.851659, 7.124457], [5.756461, 2.703808, 9.064674], [4.536856, 6.166706, 7.124457], [1.858566, -0.349718, 9.092295], [6.800966, 5.357274, 7.122733], [5.399281, 5.127486, 9.094585], [2.95491, 2.292331, 7.081176], [1.52281, 2.118151, 9.094585], [5.200313, 1.418841, 7.081176], [3.78965, 1.168209, 9.064674]]}}, {"cell": "Σ7(0001) twist boundary with one Sr", "site": "in place of one Co, 0.4 Å from site 1, with like sites only 2.26 Å apart, 10 neighbours at 2.44–2.77 Å and the next at 3.15", "energy_from_the_grain_eV": -1.082, "dft_version": "0.2.0", "k_mesh": [5, 5, 2], "energy_eV": -429465.7431387271, "stress_GPa": [[-5.0894, 0.0045, 0.0216], [0.0045, -5.0804, 0.0041], [0.0216, 0.0041, -6.8574]], "total_site_moment_bohr_magnetons": 156.32, "start_made_by": "relaxation in the learned potential PET-OMat", "start_angstrom": {"symbols": ["Co", "Co", "Co", "Co", "Co", "Co", "Co", "Co", "Co", "Co", "Co", "Co", "Co", "Co", "Co", "Co", "Co", "Co", "Co", "Co", "Co", "Co", "Co", "Co", "Co", "Co", "Co", "Co", "Sr", "Co", "Co", "Co", "Co", "Co", "Co", "Co", "Co", "Co", "Co", "Co", "Co", "Co", "Co", "Co", "Co", "Co", "Co", "Co", "Co", "Co", "Co", "Co", "Co", "Co", "Co", "Co", "Co", "Co", "Co", "Co", "Co", "Co", "Co", "Co", "Co", "Co", "Co", "Co", "Co", "Co", "Co", "Co", "Co", "Co", "Co", "Co", "Co", "Co", "Co", "Co", "Co", "Co", "Co", "Co"], "cell": [[6.178, 2.140122, 0.0], [1.2356, 6.420366, 0.0], [1.2356, -3.56687, 24.167073]], "positions": [[3.276505, 3.426428, 21.153234], [8.238891, 4.888528, 19.160102], [3.292203, -0.875975, 21.142266], [2.062567, -1.610284, 19.165766], [4.478224, 1.281679, 21.134532], [3.204838, 0.489929, 19.204259], [5.739086, 3.401753, 21.125762], [4.468968, 2.705814, 19.181851], [5.755858, -0.836904, 21.15778], [5.853219, 4.821338, 19.198595], [6.995889, 1.275316, 21.133496], [5.700425, 0.674752, 19.198595], [8.200255, 3.439249, 21.133496], [6.973511, 2.708339, 19.156406], [0.800403, 0.56895, 0.960774], [8.216818, 4.847387, 23.167082], [2.04414, 2.718536, 0.930801], [2.035485, -1.572682, 23.173301], [3.280051, 4.835228, 0.93702], [3.271597, 0.566976, 23.156389], [4.52093, 7.001012, 0.933682], [4.508903, 2.708656, 23.170774], [4.49491, 2.708196, 0.933328], [4.50918, -1.575027, 23.15017], [5.727058, 4.853121, 0.927463], [5.745153, 0.57259, 23.15017], [6.985726, 6.974229, 0.927463], [6.979681, 2.71015, 23.157246], [0.795839, 0.563816, 5.155473], [5.679424, 1.955486, 2.890275], [2.071478, 2.864108, 5.002372], [0.808364, 2.061637, 2.882541], [3.400698, 4.743628, 5.008037], [2.060363, 4.196092, 2.99424], [3.428131, 0.624058, 5.002993], [3.33376, 6.239656, 2.867027], [4.359824, 2.654649, 4.986288], [3.212778, 1.993255, 3.001974], [5.621113, 4.953971, 4.997328], [4.549534, 4.087827, 3.001974], [6.940538, 6.834676, 4.997328], [5.737797, 6.271823, 2.968052], [1.173681, -1.870391, 15.16086], [5.963365, -0.045722, 17.088057], [4.693142, 3.611038, 15.153127], [3.27212, 3.427958, 17.129309], [6.975652, 2.704218, 15.130166], [5.609708, 2.484953, 17.11943], [3.09222, -0.318292, 15.151517], [1.681155, -0.512744, 17.103346], [6.606448, 5.139402, 15.12827], [3.866942, -1.44186, 17.088057], [2.724647, 2.109561, 15.153127], [7.47271, 4.003937, 17.125095], [5.058629, 1.162758, 15.143784], [3.694018, 1.054904, 17.082392], [2.377338, 4.520237, 11.177749], [5.924434, 0.057496, 13.135559], [4.671966, 3.648347, 11.18397], [3.271209, 3.421593, 13.126339], [6.978892, 2.709637, 11.180837], [5.564634, 2.508051, 13.111328], [3.110578, -0.345801, 11.182876], [1.6846, -0.556964, 13.113855], [6.617853, 5.163635, 11.186569], [5.2093, 4.948897, 13.135559], [2.767205, 2.095125, 11.18397], [1.335713, 1.894162, 13.117548], [5.036187, 1.167481, 11.189097], [3.627729, 0.978436, 13.129339], [2.34084, 4.530359, 7.112436], [7.136093, 6.5086, 9.10782], [4.700518, 3.672037, 7.1181], [3.275455, 3.428555, 9.101197], [0.805323, 0.574767, 7.554924], [5.494729, 2.492208, 9.218966], [4.317226, 6.009869, 7.107135], [1.729027, -0.616544, 9.234479], [6.683926, 5.165658, 7.128884], [5.247723, 4.943324, 9.10782], [2.769299, 2.068891, 7.1181], [1.368339, 1.967847, 9.211232], [5.000487, 1.217325, 7.112799], [3.601854, 0.948045, 9.115554]]}, "relaxed_by_dft_angstrom": {"symbols": ["Co", "Co", "Co", "Co", "Co", "Co", "Co", "Co", "Co", "Co", "Co", "Co", "Co", "Co", "Co", "Co", "Co", "Co", "Co", "Co", "Co", "Co", "Co", "Co", "Co", "Co", "Co", "Co", "Sr", "Co", "Co", "Co", "Co", "Co", "Co", "Co", "Co", "Co", "Co", "Co", "Co", "Co", "Co", "Co", "Co", "Co", "Co", "Co", "Co", "Co", "Co", "Co", "Co", "Co", "Co", "Co", "Co", "Co", "Co", "Co", "Co", "Co", "Co", "Co", "Co", "Co", "Co", "Co", "Co", "Co", "Co", "Co", "Co", "Co", "Co", "Co", "Co", "Co", "Co", "Co", "Co", "Co", "Co", "Co"], "cell": [[6.178, 2.140122, 0.0], [1.2356, 6.420366, 0.0], [1.2356, -3.56687, 24.167073]], "positions": [[3.27097, 3.42015, 21.160412], [8.24354, 4.885038, 19.151486], [3.285179, -0.877281, 21.154981], [2.053632, -1.617754, 19.148398], [4.485938, 1.275336, 21.15663], [3.200635, 0.473577, 19.196846], [5.728383, 3.399792, 21.143567], [4.458676, 2.711631, 19.152715], [5.749301, -0.84128, 21.154437], [5.858158, 4.828604, 19.19613], [7.002211, 1.277519, 21.142091], [5.698087, 0.674164, 19.198634], [8.203723, 3.441053, 21.142415], [6.979595, 2.705531, 19.176487], [0.799358, 0.566845, 0.995267], [8.213219, 4.843118, 23.162185], [2.045525, 2.714461, 0.942026], [2.032918, -1.572202, 23.162219], [3.272489, 4.834279, 0.941169], [3.268996, 0.566149, 23.119471], [4.525629, 7.008158, 0.942355], [4.50899, 2.70785, 23.162147], [4.494688, 2.711657, 0.941302], [4.506884, -1.575261, 23.119169], [5.714802, 4.852766, 0.94263], [5.743072, 0.567276, 23.119217], [6.986174, 6.960146, 0.943042], [6.977815, 2.705863, 23.140652], [0.805403, 0.571074, 5.161836], [5.658768, 1.952508, 2.853032], [2.06711, 2.869387, 5.023478], [0.80579, 2.089621, 2.853203], [3.397483, 4.746033, 5.022821], [2.074411, 4.225179, 2.991859], [3.427297, 0.609058, 5.003225], [3.35035, 6.222606, 2.852229], [4.35915, 2.65609, 5.018753], [3.174451, 1.981713, 2.99314], [5.636693, 4.961865, 5.00071], [4.566746, 4.057903, 2.992633], [6.939811, 6.840494, 4.997349], [5.742235, 6.274768, 2.947084], [1.172914, -1.85923, 15.146903], [5.954984, -0.049093, 17.086659], [4.69212, 3.605967, 15.148615], [3.275512, 3.422923, 17.108046], [6.98086, 2.710953, 15.122032], [5.614316, 2.4957, 17.130806], [3.098519, -0.319148, 15.132149], [1.673829, -0.504506, 17.12661], [6.60545, 5.143652, 15.133993], [3.869293, -1.438506, 17.084416], [2.723616, 2.105434, 15.148025], [7.477145, 4.001308, 17.127258], [5.063808, 1.168502, 15.134366], [3.707542, 1.059895, 17.086354], [2.373463, 4.519518, 11.170736], [5.924356, 0.058377, 13.148706], [4.674405, 3.654951, 11.170223], [3.275021, 3.423908, 13.139359], [6.98099, 2.710136, 11.165179], [5.562251, 2.511877, 13.11514], [3.106018, -0.330002, 11.182912], [1.684725, -0.559424, 13.115204], [6.609341, 5.154425, 11.182322], [5.212983, 4.951933, 13.148572], [2.774906, 2.095363, 11.170093], [1.341349, 1.898354, 13.115087], [5.050078, 1.165815, 11.182154], [3.629082, 0.981427, 13.148448], [2.348479, 4.532168, 7.114336], [7.139235, 6.525115, 9.119744], [4.698744, 3.663483, 7.117275], [3.273114, 3.421793, 9.085178], [0.800855, 0.564114, 7.604024], [5.473202, 2.493985, 9.240739], [4.319167, 6.009695, 7.107732], [1.742218, -0.628525, 9.240825], [6.685185, 5.171328, 7.109295], [5.262958, 4.943644, 9.120853], [2.769771, 2.063185, 7.11994], [1.368592, 1.979354, 9.240784], [4.991785, 1.219836, 7.106348], [3.596564, 0.937791, 9.12141]]}}], "run_times": ["r²SCAN lattice constants in the DFT code (2 atoms): 114 s on 16 vCPUs (AMD EPYC).", "r²SCAN equation of state in the DFT code (2 atoms): 35 s on 16 vCPUs (AMD EPYC).", "vibrations with the learned potential PET-OMat (96 atoms): 72 s on 16 vCPUs (AMD EPYC).", "search for sites, and vibrations, with the learned potential PET-OMat, 4 runs (80 to 96 atoms): 87 to 259 s each on 16 vCPUs (AMD EPYC, Intel Xeon).", "r²SCAN relaxation, 11 runs (80 to 96 atoms): 153 to 3,506 s each on 60 vCPUs (AMD EPYC).", "search for the boundary's structure with the learned potential PET-OMat, 3 runs (80 to 96 atoms): 78 to 117 s each on 16 vCPUs (Intel Xeon).", "r²SCAN relaxation (84 atoms): 2,105 s on 16 vCPUs (Intel Xeon)."]}